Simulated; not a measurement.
{"material": "Cr in Au at 800 K", "family": "solutes at the grain boundaries of liners, plugs and other chip metals", "design": {"metal": "Au", "solute": "Cr", "kelvin": 800}, "subject": "A solute's segregation to high-angle grain boundaries of a metal", "method": "The DFT code: r²SCAN with PAW at 420 eV and Gaussian smearing of 0.2 eV, extrapolated to none, with spin where the host is Co, and a starting spin on solutes that may keep one. One solute lies in a crystal of 96 to 128 atoms, or at one of three high-angle boundaries in a periodic bicrystal of 80 to 112. The learned potential PET-OMat (or PET-MAD, for Ti, and for O and F in Co, Mo and W) picks up to four sites at each, and DFT relaxes them. The boundaries' widths, the harmonic vibrations and the thermal expansion come from such a potential. White and Coghlan's isotherm combines the sites. Each energy is corrected, from DFT's stress, for the strain that the cell would release if the grain could swell or the boundary widen. The boundary's stiffness is the potential's.", "check_against_measurements": {"summary": "No usable free energy of one solute was found measured in any of these metals, so the checks are on others. On fourteen pairs in Cu, Ni, Al, Pt and Nb, the change between two solutes was 0.28 eV off, against 0.46 for predicting no change, and on ten in Fe it was 0.55 against 0.35, mostly since P and S were 1.1 and 0.7 eV too strong, with nearly every large change in the right direction. The measured values were about 0.6 of ours, so the error grows with the strength. Four pairs in hcp metals were checked, which is too few for a verdict. Ca and Y in Mg (−0.37 and −0.25 eV) were near the −0.32 and −0.27 that we derived from single boundaries' profiles (Mouhib 2024, whose own value from the peak is about −0.16, and Robson 2016). Co and Cr in Zr were too strong by 1.2 and 0.5 eV, against tracer diffusion's −0.07 and 0 (Corvalán Moya 2007), and the cause is unchecked. In an as-grown Ru film, which needn't be at equilibrium, one impurity that segregates in our calculation wasn't enriched at the boundaries (Wang and co-workers). Nothing checks the deepest site or the added volume, and the clean boundaries' energies, which the reports print, failed a check against hot metals, by threefold in W and Mo.", "properties": {"free energy of segregation to the boundaries": {"bar": "unchecked", "least_change_taken_as_resolved": "0.7 eV"}}, "failed": {"a clean boundary's energy": "an error in a change of 0.60 in the logarithm, against a bar of 0.30 and 0.50 for predicting no change"}}, "limits": "Three ordered boundaries stand for a polycrystal's. The sites fill independently, so solutes neither attract nor repel one another, beyond their own images 5 to 10 Å away. Whether the solute would dissolve or precipitate isn't tested. A site is set aside if the boundary rebuilds around it and stays so without the solute. In the small cell one grain can slide about 1 Å towards a solute. Such sites are kept, and their number is rough. A solute with no preference comes out near −0.05 eV, since the sites that are counted can make several monolayers. The boundaries in Ti, hcp Co and Au include twins or other boundaries of low energy, since some that are more general rebuild in the potential. r²SCAN in the DFT code gives hcp Co a fault of −75 mJ/m², against a measured 27 (Korner 1983), and magnetises Pd, which is held nonmagnetic here. The causes are unchecked. A solute with spin starts from one state in each cell, and no lower one is sought. In test cells of non-magnetic metals, of which only Cu's had a grain boundary, other starts lowered none by more than 0.13 eV, except Co in Au (0.7 eV). At the twist boundaries of Ti and hcp Co, the k-mesh lacks some of the cell's symmetry along its long axis, which the DFT code may warn of. The effect wasn't measured.", "values": [{"property": "volume that one dissolved atom adds", "value": -1.856, "unit": "Å³"}, {"property": "free energy of segregation to the boundaries", "value": -0.151, "unit": "eV"}, {"property": "segregation energy at the deepest site that was calculated", "value": -0.031, "unit": "eV"}], "free_energy_of_segregation_eV_by_kelvin": {"400": -0.069, "500": -0.087, "600": -0.108, "700": -0.129, "800": -0.151, "900": -0.174}, "report": "Au is fcc here, with a = 4.124 Å and a bulk modulus of 153 GPa.\nIn the grain, Cr (in place of one Au, 12 neighbours at 2.88 Å and the next at 4.14, +3.8 µB) changes the volume by -1.86 Å³, or -11% of one Au atom's. The learned potential PET-OMat relaxed that cell, and r²SCAN's forces on it were too small to ask for a further step.\nThe energy to move one Cr from the grain to each site, without vibrations, so that a negative one attracts it. The learned potential PET-OMat picked and first relaxed these sites, and r²SCAN in the DFT code relaxed them further wherever its forces asked for that. A site's number names a place in that clean boundary, and is the same for every solute in this metal. Its count can take in other sites that are nearly alike.\n  Σ9(221) tilt, clean 0.28 J/m² at 0 K:\n    -0.02 eV, counted as 3.9 sites/nm² (in place of one Au, 0.0 Å from site 10, with like sites only 2.92 Å apart, 12 neighbours at 2.81–2.94 Å and the next at 4.07, +3.8 µB)\n    +0.03 eV, counted as 11.8 sites/nm² (in place of one Au, 0.0 Å from site 8, with like sites only 2.91 Å apart, 12 neighbours at 2.86–2.97 Å and the next at 4.04, +3.8 µB)\n    +0.10 eV, counted as 7.8 sites/nm² (in place of one Au, 0.0 Å from site 6, with like sites only 2.92 Å apart, 11 neighbours at 2.83–2.94 Å and the next at 4.11, +3.8 µB)\n  Σ11(113) tilt, clean 0.12 J/m² at 0 K:\n    +0.01 eV, counted as 21.3 sites/nm² (in place of one Au, 0.0 Å from site 2, with like sites only 2.92 Å apart, 12 neighbours at 2.83–2.93 Å and the next at 4.11, +3.8 µB)\n    +0.08 eV, counted as 7.1 sites/nm² (in place of one Au, 0.0 Å from site 3, with like sites only 2.92 Å apart, 12 neighbours at 2.89–2.98 Å and the next at 4.13, +3.9 µB)\n    +0.10 eV, counted as 14.2 sites/nm² (in place of one Au, 0.0 Å from site 1, with like sites only 2.75 Å apart, 11 neighbours at 2.71–2.94 Å and the next at 3.99, +3.8 µB)\n  Σ5(100) twist, clean 0.32 J/m² at 0 K:\n    -0.03 eV, counted as 18.8 sites/nm² (in place of one Au, 0.0 Å from site 3, 12 neighbours at 2.83–3.07 Å and the next at 4.06, +3.8 µB)\n    +0.04 eV, counted as 4.7 sites/nm² (in place of one Au, 0.0 Å from site 5, 12 neighbours at 2.85–2.93 Å and the next at 4.10, +3.8 µB)\n    +0.16 eV, counted as 18.8 sites/nm² (in place of one Au, 0.0 Å from site 1, with like sites only 2.70 Å apart, 10 neighbours at 2.65–2.95 Å and the next at 3.65, +3.7 µB)\n    +0.75 eV, counted as 9.4 sites/nm² (interstitial, with like sites only 2.78 Å apart, 11 neighbours at 2.61–3.04 Å and the next at 4.02, +3.6 µB)\nTo the three boundaries together, at 800 K and a quarter of a monolayer, the free energy of segregation is -0.15 eV. It would be -0.05 without the vibrations and thermal expansion, which are the learned potential's, on the structures that it relaxed.", "cells": [{"cell": "clean grain", "dft_version": "0.2.0", "k_mesh": [6, 6, 6], "energy_eV": -1421658.4147126144, "stress_GPa": [[-0.0061, 0.0, 0.0], [0.0, -0.0061, 0.0], [0.0, 0.0, -0.0061]], "total_site_moment_bohr_magnetons": 0.0, "start_made_by": "the ideal lattice", "start_angstrom": {"symbols": ["Au", "Au", "Au", "Au", "Au", "Au", "Au", "Au", "Au", "Au", "Au", "Au", "Au", "Au", "Au", "Au", "Au", "Au", "Au", "Au", "Au", "Au", "Au", "Au", "Au", "Au", "Au", "Au", "Au", "Au", "Au", "Au", "Au", "Au", "Au", "Au", "Au", "Au", "Au", "Au", "Au", "Au", "Au", "Au", "Au", "Au", "Au", "Au", "Au", "Au", "Au", "Au", "Au", "Au", "Au", "Au", "Au", "Au", "Au", "Au", "Au", "Au", "Au", "Au", "Au", "Au", "Au", "Au", "Au", "Au", "Au", "Au", "Au", "Au", "Au", "Au", "Au", "Au", "Au", "Au", "Au", "Au", "Au", "Au", "Au", "Au", "Au", "Au", "Au", "Au", "Au", "Au", "Au", "Au", "Au", "Au", "Au", "Au", "Au", "Au", "Au", "Au", "Au", "Au", "Au", "Au", "Au", "Au"], "cell": [[12.3729, 0.0, 0.0], [0.0, 12.3729, 0.0], [0.0, 0.0, 12.3729]], "positions": [[0.0, 0.0, 0.0], [0.0, 2.06215, 2.06215], [2.06215, 0.0, 2.06215], [2.06215, 2.06215, 0.0], [0.0, 0.0, 4.1243], [0.0, 2.06215, 6.18645], [2.06215, 0.0, 6.18645], [2.06215, 2.06215, 4.1243], [0.0, 0.0, 8.2486], [0.0, 2.06215, 10.31075], [2.06215, 0.0, 10.31075], [2.06215, 2.06215, 8.2486], [0.0, 4.1243, 0.0], [0.0, 6.18645, 2.06215], [2.06215, 4.1243, 2.06215], [2.06215, 6.18645, 0.0], [0.0, 4.1243, 4.1243], [0.0, 6.18645, 6.18645], [2.06215, 4.1243, 6.18645], [2.06215, 6.18645, 4.1243], [0.0, 4.1243, 8.2486], [0.0, 6.18645, 10.31075], [2.06215, 4.1243, 10.31075], [2.06215, 6.18645, 8.2486], [0.0, 8.2486, 0.0], [0.0, 10.31075, 2.06215], [2.06215, 8.2486, 2.06215], [2.06215, 10.31075, 0.0], [0.0, 8.2486, 4.1243], [0.0, 10.31075, 6.18645], [2.06215, 8.2486, 6.18645], [2.06215, 10.31075, 4.1243], [0.0, 8.2486, 8.2486], [0.0, 10.31075, 10.31075], [2.06215, 8.2486, 10.31075], [2.06215, 10.31075, 8.2486], [4.1243, 0.0, 0.0], [4.1243, 2.06215, 2.06215], [6.18645, 0.0, 2.06215], [6.18645, 2.06215, 0.0], [4.1243, 0.0, 4.1243], [4.1243, 2.06215, 6.18645], [6.18645, 0.0, 6.18645], [6.18645, 2.06215, 4.1243], [4.1243, 0.0, 8.2486], [4.1243, 2.06215, 10.31075], [6.18645, 0.0, 10.31075], [6.18645, 2.06215, 8.2486], [4.1243, 4.1243, 0.0], [4.1243, 6.18645, 2.06215], [6.18645, 4.1243, 2.06215], [6.18645, 6.18645, 0.0], [4.1243, 4.1243, 4.1243], [4.1243, 6.18645, 6.18645], [6.18645, 4.1243, 6.18645], [6.18645, 6.18645, 4.1243], [4.1243, 4.1243, 8.2486], [4.1243, 6.18645, 10.31075], [6.18645, 4.1243, 10.31075], [6.18645, 6.18645, 8.2486], [4.1243, 8.2486, 0.0], [4.1243, 10.31075, 2.06215], [6.18645, 8.2486, 2.06215], [6.18645, 10.31075, 0.0], [4.1243, 8.2486, 4.1243], [4.1243, 10.31075, 6.18645], [6.18645, 8.2486, 6.18645], [6.18645, 10.31075, 4.1243], [4.1243, 8.2486, 8.2486], [4.1243, 10.31075, 10.31075], [6.18645, 8.2486, 10.31075], [6.18645, 10.31075, 8.2486], [8.2486, 0.0, 0.0], [8.2486, 2.06215, 2.06215], [10.31075, 0.0, 2.06215], [10.31075, 2.06215, 0.0], [8.2486, 0.0, 4.1243], [8.2486, 2.06215, 6.18645], [10.31075, 0.0, 6.18645], [10.31075, 2.06215, 4.1243], [8.2486, 0.0, 8.2486], [8.2486, 2.06215, 10.31075], [10.31075, 0.0, 10.31075], [10.31075, 2.06215, 8.2486], [8.2486, 4.1243, 0.0], [8.2486, 6.18645, 2.06215], [10.31075, 4.1243, 2.06215], [10.31075, 6.18645, 0.0], [8.2486, 4.1243, 4.1243], [8.2486, 6.18645, 6.18645], [10.31075, 4.1243, 6.18645], [10.31075, 6.18645, 4.1243], [8.2486, 4.1243, 8.2486], [8.2486, 6.18645, 10.31075], [10.31075, 4.1243, 10.31075], [10.31075, 6.18645, 8.2486], [8.2486, 8.2486, 0.0], [8.2486, 10.31075, 2.06215], [10.31075, 8.2486, 2.06215], [10.31075, 10.31075, 0.0], [8.2486, 8.2486, 4.1243], [8.2486, 10.31075, 6.18645], [10.31075, 8.2486, 6.18645], [10.31075, 10.31075, 4.1243], [8.2486, 8.2486, 8.2486], [8.2486, 10.31075, 10.31075], [10.31075, 8.2486, 10.31075], [10.31075, 10.31075, 8.2486]]}, "relaxed_by_dft_angstrom": {"symbols": ["Au", "Au", "Au", "Au", "Au", "Au", "Au", "Au", "Au", "Au", "Au", "Au", "Au", "Au", "Au", "Au", "Au", "Au", "Au", "Au", "Au", "Au", "Au", "Au", "Au", "Au", "Au", "Au", "Au", "Au", "Au", "Au", "Au", "Au", "Au", "Au", "Au", "Au", "Au", "Au", "Au", "Au", "Au", "Au", "Au", "Au", "Au", "Au", "Au", "Au", "Au", "Au", "Au", "Au", "Au", "Au", "Au", "Au", "Au", "Au", "Au", "Au", "Au", "Au", "Au", "Au", "Au", "Au", "Au", "Au", "Au", "Au", "Au", "Au", "Au", "Au", "Au", "Au", "Au", "Au", "Au", "Au", "Au", "Au", "Au", "Au", "Au", "Au", "Au", "Au", "Au", "Au", "Au", "Au", "Au", "Au", "Au", "Au", "Au", "Au", "Au", "Au", "Au", "Au", "Au", "Au", "Au", "Au"], "cell": [[12.3729, 0.0, 0.0], [0.0, 12.3729, 0.0], [0.0, 0.0, 12.3729]], "positions": [[0.0, 0.0, 0.0], [0.0, 2.06215, 2.06215], [2.06215, 0.0, 2.06215], [2.06215, 2.06215, 0.0], [0.0, 0.0, 4.1243], [0.0, 2.06215, 6.18645], [2.06215, 0.0, 6.18645], [2.06215, 2.06215, 4.1243], [0.0, 0.0, 8.2486], [0.0, 2.06215, 10.31075], [2.06215, 0.0, 10.31075], [2.06215, 2.06215, 8.2486], [0.0, 4.1243, 0.0], [0.0, 6.18645, 2.06215], [2.06215, 4.1243, 2.06215], [2.06215, 6.18645, 0.0], [0.0, 4.1243, 4.1243], [0.0, 6.18645, 6.18645], [2.06215, 4.1243, 6.18645], [2.06215, 6.18645, 4.1243], [0.0, 4.1243, 8.2486], [0.0, 6.18645, 10.31075], [2.06215, 4.1243, 10.31075], [2.06215, 6.18645, 8.2486], [0.0, 8.2486, 0.0], [0.0, 10.31075, 2.06215], [2.06215, 8.2486, 2.06215], [2.06215, 10.31075, 0.0], [0.0, 8.2486, 4.1243], [0.0, 10.31075, 6.18645], [2.06215, 8.2486, 6.18645], [2.06215, 10.31075, 4.1243], [0.0, 8.2486, 8.2486], [0.0, 10.31075, 10.31075], [2.06215, 8.2486, 10.31075], [2.06215, 10.31075, 8.2486], [4.1243, 0.0, 0.0], [4.1243, 2.06215, 2.06215], [6.18645, 0.0, 2.06215], [6.18645, 2.06215, 0.0], [4.1243, 0.0, 4.1243], [4.1243, 2.06215, 6.18645], [6.18645, 0.0, 6.18645], [6.18645, 2.06215, 4.1243], [4.1243, 0.0, 8.2486], [4.1243, 2.06215, 10.31075], [6.18645, 0.0, 10.31075], [6.18645, 2.06215, 8.2486], [4.1243, 4.1243, 0.0], [4.1243, 6.18645, 2.06215], [6.18645, 4.1243, 2.06215], [6.18645, 6.18645, 0.0], [4.1243, 4.1243, 4.1243], [4.1243, 6.18645, 6.18645], [6.18645, 4.1243, 6.18645], [6.18645, 6.18645, 4.1243], [4.1243, 4.1243, 8.2486], [4.1243, 6.18645, 10.31075], [6.18645, 4.1243, 10.31075], [6.18645, 6.18645, 8.2486], [4.1243, 8.2486, 0.0], [4.1243, 10.31075, 2.06215], [6.18645, 8.2486, 2.06215], [6.18645, 10.31075, 0.0], [4.1243, 8.2486, 4.1243], [4.1243, 10.31075, 6.18645], [6.18645, 8.2486, 6.18645], [6.18645, 10.31075, 4.1243], [4.1243, 8.2486, 8.2486], [4.1243, 10.31075, 10.31075], [6.18645, 8.2486, 10.31075], [6.18645, 10.31075, 8.2486], [8.2486, 0.0, 0.0], [8.2486, 2.06215, 2.06215], [10.31075, 0.0, 2.06215], [10.31075, 2.06215, 0.0], [8.2486, 0.0, 4.1243], [8.2486, 2.06215, 6.18645], [10.31075, 0.0, 6.18645], [10.31075, 2.06215, 4.1243], [8.2486, 0.0, 8.2486], [8.2486, 2.06215, 10.31075], [10.31075, 0.0, 10.31075], [10.31075, 2.06215, 8.2486], [8.2486, 4.1243, 0.0], [8.2486, 6.18645, 2.06215], [10.31075, 4.1243, 2.06215], [10.31075, 6.18645, 0.0], [8.2486, 4.1243, 4.1243], [8.2486, 6.18645, 6.18645], [10.31075, 4.1243, 6.18645], [10.31075, 6.18645, 4.1243], [8.2486, 4.1243, 8.2486], [8.2486, 6.18645, 10.31075], [10.31075, 4.1243, 10.31075], [10.31075, 6.18645, 8.2486], [8.2486, 8.2486, 0.0], [8.2486, 10.31075, 2.06215], [10.31075, 8.2486, 2.06215], [10.31075, 10.31075, 0.0], [8.2486, 8.2486, 4.1243], [8.2486, 10.31075, 6.18645], [10.31075, 8.2486, 6.18645], [10.31075, 10.31075, 4.1243], [8.2486, 8.2486, 8.2486], [8.2486, 10.31075, 10.31075], [10.31075, 8.2486, 10.31075], [10.31075, 10.31075, 8.2486]]}}, {"cell": "grain with one Cr", "site": "in place of one Au, 12 neighbours at 2.88 Å and the next at 4.14, +3.8 µB", "energy_from_the_grain_eV": 0.0, "dft_version": "0.2.0", "k_mesh": [6, 6, 6], "energy_eV": -1411877.9060523042, "stress_GPa": [[0.1436, -0.0, -0.0], [-0.0, 0.1436, -0.0], [-0.0, -0.0, 0.1436]], "total_site_moment_bohr_magnetons": 4.03, "start_made_by": "relaxation in the learned potential PET-OMat", "start_angstrom": {"symbols": ["Cr", "Au", "Au", "Au", "Au", "Au", "Au", "Au", "Au", "Au", "Au", "Au", "Au", "Au", "Au", "Au", "Au", "Au", "Au", "Au", "Au", "Au", "Au", "Au", "Au", "Au", "Au", "Au", "Au", "Au", "Au", "Au", "Au", "Au", "Au", "Au", "Au", "Au", "Au", "Au", "Au", "Au", "Au", "Au", "Au", "Au", "Au", "Au", "Au", "Au", "Au", "Au", "Au", "Au", "Au", "Au", "Au", "Au", "Au", "Au", "Au", "Au", "Au", "Au", "Au", "Au", "Au", "Au", "Au", "Au", "Au", "Au", "Au", "Au", "Au", "Au", "Au", "Au", "Au", "Au", "Au", "Au", "Au", "Au", "Au", "Au", "Au", "Au", "Au", "Au", "Au", "Au", "Au", "Au", "Au", "Au", "Au", "Au", "Au", "Au", "Au", "Au", "Au", "Au", "Au", "Au", "Au", "Au"], "cell": [[12.3729, 0.0, 0.0], [0.0, 12.3729, 0.0], [0.0, 0.0, 12.3729]], "positions": [[0.001141, 0.002503, 0.005775], [0.001141, 2.038637, 2.041909], [2.037275, 0.002503, 2.041909], [2.037275, 2.038637, 0.005775], [0.001141, 0.002503, 4.141634], [0.001141, 2.068303, 6.192225], [2.066941, 0.002503, 6.192225], [2.059873, 2.061235, 4.12351], [0.001141, 0.002503, 8.242817], [0.001141, 2.038637, 10.342541], [2.037275, 0.002503, 10.342541], [2.059873, 2.061235, 8.260941], [0.001141, 4.138362, 0.005775], [0.001141, 6.188953, 2.071574], [2.059873, 4.120238, 2.064507], [2.066941, 6.188953, 0.005775], [0.001141, 4.123793, 4.127065], [0.001141, 6.188953, 6.192225], [2.063149, 4.125458, 6.192225], [2.063149, 6.188953, 4.12873], [0.001141, 4.123793, 8.257385], [0.001141, 6.188953, 10.312876], [2.059873, 4.120238, 10.319943], [2.063149, 6.188953, 8.25572], [0.001141, 8.239545, 0.005775], [0.001141, 10.339269, 2.041909], [2.059873, 8.257669, 2.064507], [2.037275, 10.339269, 0.005775], [0.001141, 8.254113, 4.127065], [0.001141, 10.309604, 6.192225], [2.063149, 8.252449, 6.192225], [2.059873, 10.316672, 4.12351], [0.001141, 8.254113, 8.257385], [0.001141, 10.339269, 10.342541], [2.059873, 8.257669, 10.319943], [2.059873, 10.316672, 8.260941], [4.137, 0.002503, 0.005775], [4.118876, 2.061235, 2.064507], [6.187591, 0.002503, 2.071574], [6.187591, 2.068303, 0.005775], [4.122432, 0.002503, 4.127065], [4.124096, 2.064511, 6.192225], [6.187591, 0.002503, 6.192225], [6.187591, 2.064511, 4.12873], [4.122432, 0.002503, 8.257385], [4.118876, 2.061235, 10.319943], [6.187591, 0.002503, 10.312876], [6.187591, 2.064511, 8.25572], [4.122432, 4.123793, 0.005775], [4.124096, 6.188953, 2.067783], [6.187591, 4.125458, 2.067783], [6.187591, 6.188953, 0.005775], [4.123232, 4.124593, 4.127865], [4.12474, 6.188953, 6.192225], [6.187591, 4.126102, 6.192225], [6.187591, 6.188953, 4.129374], [4.123232, 4.124593, 8.256585], [4.124096, 6.188953, 10.316667], [6.187591, 4.125458, 10.316667], [6.187591, 6.188953, 8.255076], [4.122432, 8.254113, 0.005775], [4.118876, 10.316672, 2.064507], [6.187591, 8.252449, 2.067783], [6.187591, 10.309604, 0.005775], [4.123232, 8.253313, 4.127865], [4.124096, 10.313396, 6.192225], [6.187591, 8.251804, 6.192225], [6.187591, 10.313396, 4.12873], [4.123232, 8.253313, 8.256585], [4.118876, 10.316672, 10.319943], [6.187591, 8.252449, 10.316667], [6.187591, 10.313396, 8.25572], [8.238183, 0.002503, 0.005775], [8.256307, 2.061235, 2.064507], [10.337908, 0.002503, 2.041909], [10.337908, 2.038637, 0.005775], [8.252751, 0.002503, 4.127065], [8.251087, 2.064511, 6.192225], [10.308242, 0.002503, 6.192225], [10.31531, 2.061235, 4.12351], [8.252751, 0.002503, 8.257385], [8.256307, 2.061235, 10.319943], [10.337908, 0.002503, 10.342541], [10.31531, 2.061235, 8.260941], [8.252751, 4.123793, 0.005775], [8.251087, 6.188953, 2.067783], [10.31531, 4.120238, 2.064507], [10.308242, 6.188953, 0.005775], [8.251951, 4.124593, 4.127865], [8.250443, 6.188953, 6.192225], [10.312034, 4.125458, 6.192225], [10.312034, 6.188953, 4.12873], [8.251951, 4.124593, 8.256585], [8.251087, 6.188953, 10.316667], [10.31531, 4.120238, 10.319943], [10.312034, 6.188953, 8.25572], [8.252751, 8.254113, 0.005775], [8.256307, 10.316672, 2.064507], [10.31531, 8.257669, 2.064507], [10.337908, 10.339269, 0.005775], [8.251951, 8.253313, 4.127865], [8.251087, 10.313396, 6.192225], [10.312034, 8.252449, 6.192225], [10.31531, 10.316672, 4.12351], [8.251951, 8.253313, 8.256585], [8.256307, 10.316672, 10.319943], [10.31531, 8.257669, 10.319943], [10.31531, 10.316672, 8.260941]]}, "relaxed_by_dft_angstrom": {"symbols": ["Cr", "Au", "Au", "Au", "Au", "Au", "Au", "Au", "Au", "Au", "Au", "Au", "Au", "Au", "Au", "Au", "Au", "Au", "Au", "Au", "Au", "Au", "Au", "Au", "Au", "Au", "Au", "Au", "Au", "Au", "Au", "Au", "Au", "Au", "Au", "Au", "Au", "Au", "Au", "Au", "Au", "Au", "Au", "Au", "Au", "Au", "Au", "Au", "Au", "Au", "Au", "Au", "Au", "Au", "Au", "Au", "Au", "Au", "Au", "Au", "Au", "Au", "Au", "Au", "Au", "Au", "Au", "Au", "Au", "Au", "Au", "Au", "Au", "Au", "Au", "Au", "Au", "Au", "Au", "Au", "Au", "Au", "Au", "Au", "Au", "Au", "Au", "Au", "Au", "Au", "Au", "Au", "Au", "Au", "Au", "Au", "Au", "Au", "Au", "Au", "Au", "Au", "Au", "Au", "Au", "Au", "Au", "Au"], "cell": [[12.3729, 0.0, 0.0], [0.0, 12.3729, 0.0], [0.0, 0.0, 12.3729]], "positions": [[0.001141, 0.002503, 0.005775], [0.001141, 2.038637, 2.041909], [2.037275, 0.002503, 2.041909], [2.037275, 2.038637, 0.005775], [0.001141, 0.002503, 4.141634], [0.001141, 2.068303, 6.192225], [2.066941, 0.002503, 6.192225], [2.059873, 2.061235, 4.12351], [0.001141, 0.002503, 8.242817], [0.001141, 2.038637, 10.342541], [2.037275, 0.002503, 10.342541], [2.059873, 2.061235, 8.260941], [0.001141, 4.138362, 0.005775], [0.001141, 6.188953, 2.071574], [2.059873, 4.120238, 2.064507], [2.066941, 6.188953, 0.005775], [0.001141, 4.123793, 4.127065], [0.001141, 6.188953, 6.192225], [2.063149, 4.125458, 6.192225], [2.063149, 6.188953, 4.12873], [0.001141, 4.123793, 8.257385], [0.001141, 6.188953, 10.312876], [2.059873, 4.120238, 10.319943], [2.063149, 6.188953, 8.25572], [0.001141, 8.239545, 0.005775], [0.001141, 10.339269, 2.041909], [2.059873, 8.257669, 2.064507], [2.037275, 10.339269, 0.005775], [0.001141, 8.254113, 4.127065], [0.001141, 10.309604, 6.192225], [2.063149, 8.252449, 6.192225], [2.059873, 10.316672, 4.12351], [0.001141, 8.254113, 8.257385], [0.001141, 10.339269, 10.342541], [2.059873, 8.257669, 10.319943], [2.059873, 10.316672, 8.260941], [4.137, 0.002503, 0.005775], [4.118876, 2.061235, 2.064507], [6.187591, 0.002503, 2.071574], [6.187591, 2.068303, 0.005775], [4.122431, 0.002503, 4.127065], [4.124096, 2.064511, 6.192225], [6.187591, 0.002503, 6.192225], [6.187591, 2.064511, 4.12873], [4.122431, 0.002503, 8.257385], [4.118876, 2.061235, 10.319943], [6.187591, 0.002503, 10.312876], [6.187591, 2.064511, 8.25572], [4.122431, 4.123793, 0.005775], [4.124096, 6.188953, 2.067783], [6.187591, 4.125458, 2.067783], [6.187591, 6.188953, 0.005775], [4.123232, 4.124593, 4.127865], [4.12474, 6.188953, 6.192225], [6.187591, 4.126102, 6.192225], [6.187591, 6.188953, 4.129374], [4.123232, 4.124593, 8.256585], [4.124096, 6.188953, 10.316667], [6.187591, 4.125458, 10.316667], [6.187591, 6.188953, 8.255076], [4.122431, 8.254113, 0.005775], [4.118876, 10.316672, 2.064507], [6.187591, 8.252449, 2.067783], [6.187591, 10.309604, 0.005775], [4.123232, 8.253313, 4.127865], [4.124096, 10.313396, 6.192225], [6.187591, 8.251804, 6.192225], [6.187591, 10.313396, 4.12873], [4.123232, 8.253313, 8.256585], [4.118876, 10.316672, 10.319943], [6.187591, 8.252449, 10.316667], [6.187591, 10.313396, 8.25572], [8.238183, 0.002503, 0.005775], [8.256307, 2.061235, 2.064507], [10.337908, 0.002503, 2.041909], [10.337908, 2.038637, 0.005775], [8.252751, 0.002503, 4.127065], [8.251087, 2.064511, 6.192225], [10.308242, 0.002503, 6.192225], [10.31531, 2.061235, 4.12351], [8.252751, 0.002503, 8.257385], [8.256307, 2.061235, 10.319943], [10.337908, 0.002503, 10.342541], [10.31531, 2.061235, 8.260941], [8.252751, 4.123793, 0.005775], [8.251087, 6.188953, 2.067783], [10.31531, 4.120238, 2.064507], [10.308242, 6.188953, 0.005775], [8.251951, 4.124593, 4.127865], [8.250442, 6.188953, 6.192225], [10.312034, 4.125458, 6.192225], [10.312034, 6.188953, 4.12873], [8.251951, 4.124593, 8.256585], [8.251087, 6.188953, 10.316667], [10.31531, 4.120238, 10.319943], [10.312034, 6.188953, 8.25572], [8.252751, 8.254113, 0.005775], [8.256307, 10.316672, 2.064507], [10.31531, 8.257669, 2.064507], [10.337908, 10.339269, 0.005775], [8.251951, 8.253313, 4.127865], [8.251087, 10.313396, 6.192225], [10.312034, 8.252449, 6.192225], [10.31531, 10.316672, 4.12351], [8.251951, 8.253313, 8.256585], [8.256307, 10.316672, 10.319943], [10.31531, 8.257669, 10.319943], [10.31531, 10.316672, 8.260941]]}}, {"cell": "clean Σ9(221) tilt boundary", "k_mesh": [4, 4, 2], "energy_eV": -1263693.6479817806, "stress_GPa": [[1.8215, -0.0, -0.0], [-0.0, 0.8446, -0.0224], [-0.0, -0.0224, 0.1522]], "total_site_moment_bohr_magnetons": 0.0, "start_made_by": "relaxation in the learned potential PET-OMat", "start_angstrom": {"symbols": ["Au", "Au", "Au", "Au", "Au", "Au", "Au", "Au", "Au", "Au", "Au", "Au", "Au", "Au", "Au", "Au", "Au", "Au", "Au", "Au", "Au", "Au", "Au", "Au", "Au", "Au", "Au", "Au", "Au", "Au", "Au", "Au", "Au", "Au", "Au", "Au", "Au", "Au", "Au", "Au", "Au", "Au", "Au", "Au", "Au", "Au", "Au", "Au", "Au", "Au", "Au", "Au", "Au", "Au", "Au", "Au", "Au", "Au", "Au", "Au", "Au", "Au", "Au", "Au", "Au", "Au", "Au", "Au", "Au", "Au", "Au", "Au", "Au", "Au", "Au", "Au", "Au", "Au", "Au", "Au", "Au", "Au", "Au", "Au", "Au", "Au", "Au", "Au", "Au", "Au", "Au", "Au", "Au", "Au", "Au", "Au"], "cell": [[8.748961, -0.0, -0.0], [-0.0, 8.748961, -0.0], [-0.0, 0.874896, 22.723757]], "positions": [[0.733412, 8.960013, 17.651786], [2.191572, 2.654693, 18.190773], [0.733412, 5.008933, 18.8799], [2.191572, 7.443583, 19.701152], [0.733412, 1.157521, 20.371398], [2.191572, 3.588873, 20.951993], [0.733412, 5.997183, 21.730097], [2.191572, 8.419217, 22.417087], [0.733412, 1.274692, 0.333305], [2.191572, 3.696726, 1.020296], [0.733412, 6.105035, 1.798399], [2.191572, 8.536388, 2.378995], [0.733412, 2.250326, 3.049241], [2.191572, 4.684976, 3.870492], [0.733412, 7.039216, 4.559619], [2.191572, 0.733896, 5.098607], [2.191572, 6.579051, 16.989356], [0.733412, 2.227644, 15.759791], [2.191572, 4.598527, 15.063931], [0.733412, 7.06246, 14.569688], [2.191572, 0.665099, 13.858661], [0.733412, 3.07793, 13.030464], [2.191572, 5.591557, 12.386317], [0.733412, 8.031318, 11.790418], [2.191572, 1.662591, 10.959975], [0.733412, 4.102352, 10.364076], [2.191572, 6.615979, 9.719929], [0.733412, 9.02881, 8.891731], [2.191572, 2.631449, 8.180705], [0.733412, 5.095382, 7.686462], [2.191572, 7.466265, 6.990602], [0.733412, 3.114858, 5.761037], [3.649732, 8.960013, 17.651786], [5.107893, 2.654693, 18.190773], [3.649732, 5.008933, 18.8799], [5.107893, 7.443583, 19.701152], [3.649732, 1.157521, 20.371398], [5.107893, 3.588873, 20.951993], [3.649732, 5.997183, 21.730097], [5.107893, 8.419217, 22.417087], [3.649732, 1.274692, 0.333305], [5.107893, 3.696726, 1.020296], [3.649732, 6.105035, 1.798399], [5.107893, 8.536388, 2.378995], [3.649732, 2.250326, 3.049241], [5.107893, 4.684976, 3.870492], [3.649732, 7.039216, 4.559619], [5.107893, 0.733896, 5.098607], [5.107893, 6.579051, 16.989356], [3.649732, 2.227644, 15.759791], [5.107893, 4.598527, 15.063931], [3.649732, 7.06246, 14.569688], [5.107893, 0.665099, 13.858661], [3.649732, 3.07793, 13.030464], [5.107893, 5.591557, 12.386317], [3.649732, 8.031318, 11.790418], [5.107893, 1.662591, 10.959975], [3.649732, 4.102352, 10.364076], [5.107893, 6.615979, 9.719929], [3.649732, 9.02881, 8.891731], [5.107893, 2.631449, 8.180705], [3.649732, 5.095382, 7.686462], [5.107893, 7.466265, 6.990602], [3.649732, 3.114858, 5.761037], [6.566053, 8.960013, 17.651786], [8.024213, 2.654693, 18.190773], [6.566053, 5.008933, 18.8799], [8.024213, 7.443583, 19.701152], [6.566053, 1.157521, 20.371398], [8.024213, 3.588873, 20.951993], [6.566053, 5.997183, 21.730097], [8.024213, 8.419217, 22.417087], [6.566053, 1.274692, 0.333305], [8.024213, 3.696726, 1.020296], [6.566053, 6.105035, 1.798399], [8.024213, 8.536388, 2.378995], [6.566053, 2.250326, 3.049241], [8.024213, 4.684976, 3.870492], [6.566053, 7.039216, 4.559619], [8.024213, 0.733896, 5.098607], [8.024213, 6.579051, 16.989356], [6.566053, 2.227644, 15.759791], [8.024213, 4.598527, 15.063931], [6.566053, 7.06246, 14.569688], [8.024213, 0.665099, 13.858661], [6.566053, 3.07793, 13.030464], [8.024213, 5.591557, 12.386317], [6.566053, 8.031318, 11.790418], [8.024213, 1.662591, 10.959975], [6.566053, 4.102352, 10.364076], [8.024213, 6.615979, 9.719929], [6.566053, 9.02881, 8.891731], [8.024213, 2.631449, 8.180705], [6.566053, 5.095382, 7.686462], [8.024213, 7.466265, 6.990602], [6.566053, 3.114858, 5.761037]]}, "relaxed_by_dft_angstrom": {"symbols": ["Au", "Au", "Au", "Au", "Au", "Au", "Au", "Au", "Au", "Au", "Au", "Au", "Au", "Au", "Au", "Au", "Au", "Au", "Au", "Au", "Au", "Au", "Au", "Au", "Au", "Au", "Au", "Au", "Au", "Au", "Au", "Au", "Au", "Au", "Au", "Au", "Au", "Au", "Au", "Au", "Au", "Au", "Au", "Au", "Au", "Au", "Au", "Au", "Au", "Au", "Au", "Au", "Au", "Au", "Au", "Au", "Au", "Au", "Au", "Au", "Au", "Au", "Au", "Au", "Au", "Au", "Au", "Au", "Au", "Au", "Au", "Au", "Au", "Au", "Au", "Au", "Au", "Au", "Au", "Au", "Au", "Au", "Au", "Au", "Au", "Au", "Au", "Au", "Au", "Au", "Au", "Au", "Au", "Au", "Au", "Au"], "cell": [[8.748961, 0.0, 0.0], [0.0, 8.748961, 0.0], [0.0, 0.874896, 22.723757]], "positions": [[0.733412, 8.955521, 17.629233], [2.191572, 2.656861, 18.177018], [0.733412, 5.007063, 18.882518], [2.191572, 7.455437, 19.694462], [0.733412, 1.166417, 20.348328], [2.191572, 3.591299, 20.96301], [0.733412, 6.002419, 21.722182], [2.191572, 8.431066, 22.413244], [0.733412, 1.262843, 0.337149], [2.191572, 3.69149, 1.02821], [0.733412, 6.10261, 1.787383], [2.191572, 8.527492, 2.402065], [0.733412, 2.238472, 3.055931], [2.191572, 4.686846, 3.867875], [0.733412, 7.037048, 4.573375], [2.191572, 0.738388, 5.12116], [2.191572, 6.568374, 16.993431], [0.733412, 2.22723, 15.748321], [2.191572, 4.59751, 15.075037], [0.733412, 7.068918, 14.577137], [2.191572, 0.666951, 13.856788], [0.733412, 3.088457, 13.025806], [2.191572, 5.590352, 12.39871], [0.733412, 8.030089, 11.785881], [2.191572, 1.66382, 10.964511], [0.733412, 4.103557, 10.351683], [2.191572, 6.605452, 9.724587], [0.733412, 9.026958, 8.893605], [2.191572, 2.624991, 8.173255], [0.733412, 5.096399, 7.675355], [2.191572, 7.466679, 7.002071], [0.733412, 3.125535, 5.756962], [3.649732, 8.955521, 17.629233], [5.107893, 2.656861, 18.177018], [3.649732, 5.007063, 18.882518], [5.107893, 7.455437, 19.694462], [3.649732, 1.166417, 20.348328], [5.107893, 3.591299, 20.96301], [3.649732, 6.002419, 21.722182], [5.107893, 8.431066, 22.413244], [3.649732, 1.262843, 0.337149], [5.107893, 3.69149, 1.02821], [3.649732, 6.10261, 1.787383], [5.107893, 8.527492, 2.402065], [3.649732, 2.238472, 3.055931], [5.107893, 4.686846, 3.867875], [3.649732, 7.037048, 4.573375], [5.107893, 0.738388, 5.12116], [5.107893, 6.568374, 16.993431], [3.649732, 2.22723, 15.748321], [5.107893, 4.59751, 15.075037], [3.649732, 7.068918, 14.577137], [5.107893, 0.666951, 13.856788], [3.649732, 3.088457, 13.025806], [5.107893, 5.590352, 12.39871], [3.649732, 8.030089, 11.785881], [5.107893, 1.66382, 10.964511], [3.649732, 4.103557, 10.351683], [5.107893, 6.605452, 9.724587], [3.649732, 9.026958, 8.893605], [5.107893, 2.624991, 8.173255], [3.649732, 5.096399, 7.675355], [5.107893, 7.466679, 7.002071], [3.649732, 3.125535, 5.756962], [6.566053, 8.955521, 17.629233], [8.024213, 2.656861, 18.177018], [6.566053, 5.007063, 18.882518], [8.024213, 7.455437, 19.694462], [6.566053, 1.166417, 20.348328], [8.024213, 3.591299, 20.96301], [6.566053, 6.002419, 21.722182], [8.024213, 8.431066, 22.413244], [6.566053, 1.262843, 0.337149], [8.024213, 3.69149, 1.02821], [6.566053, 6.10261, 1.787383], [8.024213, 8.527492, 2.402065], [6.566053, 2.238472, 3.055931], [8.024213, 4.686846, 3.867875], [6.566053, 7.037048, 4.573375], [8.024213, 0.738388, 5.12116], [8.024213, 6.568374, 16.993431], [6.566053, 2.22723, 15.748321], [8.024213, 4.59751, 15.075037], [6.566053, 7.068918, 14.577137], [8.024213, 0.666951, 13.856788], [6.566053, 3.088457, 13.025806], [8.024213, 5.590352, 12.39871], [6.566053, 8.030089, 11.785881], [8.024213, 1.66382, 10.964511], [6.566053, 4.103557, 10.351683], [8.024213, 6.605452, 9.724587], [6.566053, 9.026958, 8.893605], [8.024213, 2.624991, 8.173255], [6.566053, 5.096399, 7.675355], [8.024213, 7.466679, 7.002071], [6.566053, 3.125535, 5.756962]]}}, {"cell": "Σ9(221) tilt boundary with one Cr", "site": "in place of one Au, 0.0 Å from site 10, with like sites only 2.92 Å apart, 12 neighbours at 2.81–2.94 Å and the next at 4.07, +3.8 µB", "energy_from_the_grain_eV": -0.02, "dft_version": "0.2.0", "k_mesh": [4, 4, 2], "energy_eV": -1253913.159695728, "stress_GPa": [[1.9418, -0.0, -0.0], [-0.0, 0.9803, -0.0301], [-0.0, -0.0301, 0.2791]], "total_site_moment_bohr_magnetons": 4.08, "start_made_by": "relaxation in the learned potential PET-OMat", "start_angstrom": {"symbols": ["Au", "Au", "Au", "Au", "Au", "Au", "Au", "Au", "Au", "Au", "Au", "Au", "Au", "Au", "Au", "Au", "Au", "Au", "Au", "Au", "Au", "Au", "Au", "Au", "Au", "Au", "Au", "Au", "Au", "Au", "Au", "Au", "Au", "Au", "Au", "Au", "Au", "Au", "Au", "Au", "Au", "Au", "Au", "Au", "Au", "Au", "Au", "Au", "Au", "Au", "Au", "Au", "Au", "Au", "Au", "Au", "Au", "Au", "Au", "Au", "Au", "Au", "Au", "Au", "Au", "Au", "Au", "Au", "Au", "Au", "Au", "Au", "Au", "Au", "Au", "Au", "Au", "Au", "Au", "Au", "Au", "Au", "Au", "Au", "Au", "Au", "Cr", "Au", "Au", "Au", "Au", "Au", "Au", "Au", "Au", "Au"], "cell": [[8.748961, 0.0, 0.0], [0.0, 8.748961, 0.0], [0.0, 0.874896, 22.723757]], "positions": [[0.735494, 8.957133, 17.636215], [2.19225, 2.662702, 18.168995], [0.734082, 5.011864, 18.87385], [2.191424, 7.456976, 19.697482], [0.733815, 1.171141, 20.352414], [2.19076, 3.594985, 20.960661], [0.733923, 6.005442, 21.723131], [2.192724, 8.435812, 22.417477], [0.733785, 1.268998, 0.34192], [2.192889, 3.697483, 1.02993], [0.73477, 6.109039, 1.790589], [2.193258, 8.537314, 2.407101], [0.73536, 2.249998, 3.063382], [2.192695, 4.697575, 3.875468], [0.734668, 7.049878, 4.576992], [2.193012, 0.74966, 5.128945], [2.192293, 6.577401, 16.988345], [0.733406, 2.21041, 15.742318], [2.200146, 4.585045, 15.094086], [0.723296, 7.042974, 14.546678], [2.188961, 0.659568, 13.84387], [0.721881, 3.11416, 13.030539], [2.161058, 5.591376, 12.413961], [0.717011, 8.000829, 11.791729], [2.18822, 1.677137, 10.975756], [0.711, 4.136076, 10.38816], [2.197627, 6.613219, 9.729785], [0.731812, 9.026971, 8.906647], [2.190256, 2.629704, 8.189112], [0.73317, 5.1021, 7.689019], [2.191598, 7.474566, 7.009847], [0.734387, 3.137162, 5.767895], [3.650676, 8.956787, 17.635465], [5.109103, 2.662702, 18.168995], [3.650676, 5.009882, 18.882453], [5.109929, 7.456976, 19.697482], [3.650676, 1.170707, 20.349139], [5.110593, 3.594985, 20.960661], [3.650676, 6.005709, 21.722871], [5.108629, 8.435812, 22.417477], [3.650676, 1.269371, 0.338026], [5.108464, 3.697483, 1.02993], [3.650676, 6.109027, 1.791943], [5.108095, 8.537314, 2.407101], [3.650676, 2.249405, 3.062177], [5.108658, 4.697575, 3.875468], [3.650676, 7.048584, 4.580086], [5.108341, 0.74966, 5.128945], [5.10906, 6.577401, 16.988345], [3.650676, 2.207687, 15.739498], [5.101207, 4.585045, 15.094086], [3.650676, 7.058082, 14.572991], [5.112392, 0.659568, 13.84387], [3.650676, 3.092364, 13.028929], [5.140295, 5.591376, 12.413961], [3.650676, 8.027705, 11.79038], [5.113133, 1.677137, 10.975756], [3.650676, 4.119603, 10.370416], [5.103726, 6.613219, 9.729785], [3.650676, 9.035993, 8.911306], [5.111097, 2.629704, 8.189112], [3.650676, 5.099723, 7.692256], [5.109755, 7.474566, 7.009847], [3.650676, 3.136474, 5.767849], [6.565859, 8.957133, 17.636215], [8.025157, 2.66144, 18.17133], [6.567271, 5.011864, 18.87385], [8.025157, 7.456622, 19.693601], [6.567538, 1.171141, 20.352414], [8.025157, 3.597298, 20.960087], [6.56743, 6.005442, 21.723131], [8.025157, 8.434351, 22.416457], [6.567568, 1.268998, 0.34192], [8.025157, 3.696713, 1.03173], [6.566583, 6.109039, 1.790589], [8.025157, 8.53583, 2.407727], [6.565993, 2.249998, 3.063382], [8.025157, 4.697797, 3.874274], [6.566685, 7.049878, 4.576992], [8.025157, 0.751233, 5.126623], [8.025157, 6.579053, 16.98231], [6.567947, 2.21041, 15.742318], [8.025157, 4.597894, 15.063978], [6.578057, 7.042974, 14.546678], [8.025157, 0.669857, 13.849941], [6.579471, 3.11416, 13.030539], [8.025157, 5.586173, 12.438522], [6.584342, 8.000829, 11.791729], [8.025157, 1.658384, 10.971059], [6.590353, 4.136076, 10.38816], [8.025157, 6.588318, 9.763414], [6.569541, 9.026971, 8.906647], [8.025157, 2.630693, 8.187093], [6.568183, 5.1021, 7.689019], [8.025157, 7.473525, 7.009096], [6.566966, 3.137162, 5.767895]]}, "relaxed_by_dft_angstrom": {"symbols": ["Au", "Au", "Au", "Au", "Au", "Au", "Au", "Au", "Au", "Au", "Au", "Au", "Au", "Au", "Au", "Au", "Au", "Au", "Au", "Au", "Au", "Au", "Au", "Au", "Au", "Au", "Au", "Au", "Au", "Au", "Au", "Au", "Au", "Au", "Au", "Au", "Au", "Au", "Au", "Au", "Au", "Au", "Au", "Au", "Au", "Au", "Au", "Au", "Au", "Au", "Au", "Au", "Au", "Au", "Au", "Au", "Au", "Au", "Au", "Au", "Au", "Au", "Au", "Au", "Au", "Au", "Au", "Au", "Au", "Au", "Au", "Au", "Au", "Au", "Au", "Au", "Au", "Au", "Au", "Au", "Au", "Au", "Au", "Au", "Au", "Au", "Cr", "Au", "Au", "Au", "Au", "Au", "Au", "Au", "Au", "Au"], "cell": [[8.748961, 0.0, 0.0], [0.0, 8.748961, 0.0], [0.0, 0.874896, 22.723757]], "positions": [[0.735494, 8.957133, 17.636215], [2.19225, 2.662702, 18.168995], [0.734082, 5.011864, 18.87385], [2.191424, 7.456976, 19.697482], [0.733815, 1.171141, 20.352414], [2.19076, 3.594985, 20.960661], [0.733923, 6.005442, 21.723131], [2.192724, 8.435812, 22.417477], [0.733785, 1.268998, 0.34192], [2.192889, 3.697483, 1.02993], [0.73477, 6.109039, 1.790589], [2.193258, 8.537314, 2.407101], [0.73536, 2.249998, 3.063382], [2.192695, 4.697575, 3.875468], [0.734668, 7.049878, 4.576992], [2.193012, 0.74966, 5.128945], [2.192293, 6.577401, 16.988345], [0.733406, 2.21041, 15.742318], [2.200146, 4.585045, 15.094086], [0.723296, 7.042974, 14.546678], [2.188961, 0.659568, 13.84387], [0.721881, 3.11416, 13.030539], [2.161058, 5.591376, 12.413961], [0.717011, 8.000829, 11.791729], [2.18822, 1.677137, 10.975756], [0.711, 4.136076, 10.38816], [2.197627, 6.613219, 9.729785], [0.731812, 9.026971, 8.906647], [2.190256, 2.629704, 8.189112], [0.73317, 5.1021, 7.689019], [2.191598, 7.474566, 7.009847], [0.734387, 3.137162, 5.767895], [3.650676, 8.956787, 17.635465], [5.109103, 2.662702, 18.168995], [3.650676, 5.009882, 18.882453], [5.109929, 7.456976, 19.697482], [3.650676, 1.170707, 20.349139], [5.110593, 3.594985, 20.960661], [3.650676, 6.005709, 21.722871], [5.108629, 8.435812, 22.417477], [3.650676, 1.269371, 0.338026], [5.108464, 3.697483, 1.02993], [3.650676, 6.109027, 1.791943], [5.108095, 8.537314, 2.407101], [3.650676, 2.249405, 3.062177], [5.108658, 4.697575, 3.875468], [3.650676, 7.048584, 4.580086], [5.108341, 0.74966, 5.128945], [5.10906, 6.577401, 16.988345], [3.650676, 2.207687, 15.739498], [5.101207, 4.585045, 15.094086], [3.650676, 7.058082, 14.572991], [5.112392, 0.659568, 13.84387], [3.650676, 3.092364, 13.028929], [5.140295, 5.591376, 12.413961], [3.650676, 8.027705, 11.79038], [5.113133, 1.677137, 10.975756], [3.650676, 4.119603, 10.370416], [5.103726, 6.613219, 9.729785], [3.650676, 9.035993, 8.911306], [5.111097, 2.629704, 8.189112], [3.650676, 5.099723, 7.692256], [5.109755, 7.474566, 7.009847], [3.650676, 3.136474, 5.767849], [6.565859, 8.957133, 17.636215], [8.025157, 2.66144, 18.17133], [6.567271, 5.011864, 18.87385], [8.025157, 7.456622, 19.693601], [6.567538, 1.171141, 20.352414], [8.025157, 3.597298, 20.960087], [6.56743, 6.005442, 21.723131], [8.025157, 8.434351, 22.416457], [6.567568, 1.268998, 0.34192], [8.025157, 3.696713, 1.03173], [6.566583, 6.109039, 1.790589], [8.025157, 8.53583, 2.407727], [6.565993, 2.249998, 3.063382], [8.025157, 4.697797, 3.874274], [6.566685, 7.049878, 4.576992], [8.025157, 0.751233, 5.126623], [8.025157, 6.579053, 16.98231], [6.567947, 2.21041, 15.742318], [8.025157, 4.597894, 15.063978], [6.578057, 7.042974, 14.546678], [8.025157, 0.669857, 13.849941], [6.579471, 3.11416, 13.030539], [8.025157, 5.586173, 12.438522], [6.584342, 8.000829, 11.791729], [8.025157, 1.658384, 10.971059], [6.590353, 4.136076, 10.38816], [8.025157, 6.588318, 9.763414], [6.569541, 9.026971, 8.906647], [8.025157, 2.630693, 8.187093], [6.568183, 5.1021, 7.689019], [8.025157, 7.473525, 7.009096], [6.566966, 3.137162, 5.767895]]}}, {"cell": "Σ9(221) tilt boundary with one Cr", "site": "in place of one Au, 0.0 Å from site 8, with like sites only 2.91 Å apart, 12 neighbours at 2.86–2.97 Å and the next at 4.04, +3.8 µB", "energy_from_the_grain_eV": 0.025, "dft_version": "0.2.0", "k_mesh": [4, 4, 2], "energy_eV": -1253913.11364056, "stress_GPa": [[1.96, -0.0, -0.0], [-0.0, 0.95, -0.0491], [-0.0, -0.0491, 0.3257]], "total_site_moment_bohr_magnetons": 4.11, "start_made_by": "relaxation in the learned potential PET-OMat", "start_angstrom": {"symbols": ["Au", "Au", "Au", "Au", "Au", "Au", "Au", "Au", "Au", "Au", "Au", "Au", "Au", "Au", "Au", "Au", "Au", "Au", "Au", "Au", "Au", "Au", "Au", "Au", "Au", "Au", "Au", "Au", "Au", "Au", "Au", "Au", "Au", "Au", "Au", "Au", "Au", "Au", "Au", "Au", "Au", "Au", "Au", "Au", "Au", "Au", "Au", "Au", "Au", "Au", "Au", "Au", "Au", "Au", "Au", "Au", "Au", "Au", "Au", "Au", "Au", "Au", "Au", "Au", "Au", "Au", "Au", "Au", "Au", "Au", "Au", "Au", "Au", "Au", "Au", "Au", "Au", "Au", "Au", "Au", "Au", "Au", "Au", "Au", "Au", "Au", "Au", "Cr", "Au", "Au", "Au", "Au", "Au", "Au", "Au", "Au"], "cell": [[8.748961, 0.0, 0.0], [0.0, 8.748961, 0.0], [0.0, 0.874896, 22.723757]], "positions": [[0.73493, 8.967839, 17.6333], [2.192516, 2.665124, 18.184308], [0.734669, 5.017059, 18.876062], [2.192516, 7.459182, 19.696267], [0.733912, 1.169769, 20.354746], [2.192516, 3.597105, 20.966992], [0.734206, 6.004534, 21.726211], [2.192516, 8.429574, 22.420919], [0.733308, 1.263614, 0.341243], [2.192516, 3.691072, 1.034102], [0.734352, 6.098647, 1.798343], [2.192516, 8.526116, 2.408665], [0.733945, 2.237613, 3.063043], [2.192516, 4.683049, 3.884031], [0.732394, 7.032489, 4.585357], [2.192516, 0.733651, 5.124793], [2.192516, 6.58212, 16.988094], [0.734313, 2.230894, 15.744891], [2.192516, 4.608389, 15.072112], [0.735547, 7.084688, 14.579804], [2.192516, 0.674138, 13.843608], [0.736191, 3.102243, 13.032364], [2.192516, 5.609982, 12.400745], [0.703279, 8.033573, 11.780888], [2.192516, 1.671235, 10.978127], [0.731379, 4.114947, 10.365229], [2.192516, 6.611883, 9.730613], [0.739265, 9.034469, 8.899865], [2.192516, 2.63315, 8.192509], [0.735992, 5.09844, 7.680712], [2.192516, 7.467637, 7.011541], [0.733191, 3.115812, 5.772145], [3.650103, 8.967839, 17.6333], [5.109018, 2.668006, 18.171411], [3.650364, 5.017059, 18.876062], [5.10843, 7.460093, 19.696589], [3.651121, 1.169769, 20.354746], [5.109127, 3.597887, 20.957424], [3.650827, 6.004534, 21.726211], [5.10903, 8.430117, 22.421277], [3.651725, 1.263614, 0.341243], [5.109291, 3.68971, 1.030696], [3.650681, 6.098647, 1.798343], [5.109035, 8.52583, 2.41012], [3.651088, 2.237613, 3.063043], [5.109074, 4.68022, 3.879347], [3.652639, 7.032489, 4.585357], [5.109949, 0.734752, 5.129241], [5.114869, 6.590057, 16.983047], [3.65072, 2.230894, 15.744891], [5.107432, 4.604322, 15.082424], [3.649486, 7.084688, 14.579804], [5.129951, 0.66645, 13.814172], [3.648842, 3.102243, 13.032364], [5.127863, 5.630649, 12.400714], [3.681754, 8.033573, 11.780888], [5.117299, 1.645449, 10.99782], [3.653653, 4.114947, 10.365229], [5.120773, 6.612678, 9.744876], [3.645768, 9.034469, 8.899865], [5.111623, 2.624384, 8.198041], [3.649041, 5.09844, 7.680712], [5.113069, 7.471657, 7.018344], [3.651842, 3.115812, 5.772145], [6.566997, 8.968401, 17.636592], [8.024975, 2.668006, 18.171411], [6.566997, 5.019463, 18.872723], [8.025564, 7.460093, 19.696589], [6.566997, 1.171463, 20.354349], [8.024867, 3.597887, 20.957424], [6.566997, 6.004318, 21.724194], [8.024964, 8.430117, 22.421277], [6.566997, 1.264214, 0.340332], [8.024702, 3.68971, 1.030696], [6.566997, 6.098795, 1.796772], [8.024959, 8.52583, 2.41012], [6.566997, 2.23703, 3.06414], [8.02492, 4.68022, 3.879347], [6.566997, 7.031225, 4.584514], [8.024045, 0.734752, 5.129241], [8.019125, 6.590057, 16.983047], [6.566997, 2.21988, 15.739867], [8.026562, 4.604322, 15.082424], [6.566997, 7.07469, 14.52251], [8.004043, 0.66645, 13.814172], [6.566997, 3.120628, 13.03704], [8.00613, 5.630649, 12.400714], [6.566997, 8.037284, 11.763985], [8.016695, 1.645449, 10.99782], [6.566997, 4.088091, 10.358611], [8.013221, 6.612678, 9.744876], [6.566997, 9.009102, 8.954641], [8.022371, 2.624384, 8.198041], [6.566997, 5.097126, 7.68583], [8.020925, 7.471657, 7.018344], [6.566997, 3.118782, 5.774607]]}, "relaxed_by_dft_angstrom": {"symbols": ["Au", "Au", "Au", "Au", "Au", "Au", "Au", "Au", "Au", "Au", "Au", "Au", "Au", "Au", "Au", "Au", "Au", "Au", "Au", "Au", "Au", "Au", "Au", "Au", "Au", "Au", "Au", "Au", "Au", "Au", "Au", "Au", "Au", "Au", "Au", "Au", "Au", "Au", "Au", "Au", "Au", "Au", "Au", "Au", "Au", "Au", "Au", "Au", "Au", "Au", "Au", "Au", "Au", "Au", "Au", "Au", "Au", "Au", "Au", "Au", "Au", "Au", "Au", "Au", "Au", "Au", "Au", "Au", "Au", "Au", "Au", "Au", "Au", "Au", "Au", "Au", "Au", "Au", "Au", "Au", "Au", "Au", "Au", "Au", "Au", "Au", "Au", "Cr", "Au", "Au", "Au", "Au", "Au", "Au", "Au", "Au"], "cell": [[8.748961, 0.0, 0.0], [0.0, 8.748961, 0.0], [0.0, 0.874896, 22.723757]], "positions": [[0.73493, 8.967839, 17.6333], [2.192516, 2.665124, 18.184308], [0.734669, 5.017059, 18.876062], [2.192516, 7.459182, 19.696267], [0.733912, 1.169769, 20.354746], [2.192516, 3.597105, 20.966992], [0.734206, 6.004534, 21.726211], [2.192516, 8.429574, 22.420919], [0.733308, 1.263614, 0.341243], [2.192516, 3.691072, 1.034102], [0.734352, 6.098647, 1.798343], [2.192516, 8.526116, 2.408665], [0.733945, 2.237613, 3.063043], [2.192516, 4.683049, 3.884031], [0.732394, 7.032489, 4.585357], [2.192516, 0.733651, 5.124793], [2.192516, 6.58212, 16.988094], [0.734313, 2.230894, 15.744891], [2.192516, 4.608389, 15.072112], [0.735547, 7.084688, 14.579804], [2.192516, 0.674138, 13.843608], [0.736191, 3.102243, 13.032364], [2.192516, 5.609982, 12.400745], [0.703279, 8.033573, 11.780888], [2.192516, 1.671235, 10.978127], [0.731379, 4.114947, 10.365229], [2.192516, 6.611883, 9.730613], [0.739265, 9.034469, 8.899865], [2.192516, 2.63315, 8.192509], [0.735992, 5.09844, 7.680712], [2.192516, 7.467637, 7.011541], [0.733191, 3.115812, 5.772145], [3.650103, 8.967839, 17.6333], [5.109018, 2.668006, 18.171411], [3.650364, 5.017059, 18.876062], [5.10843, 7.460093, 19.696589], [3.651121, 1.169769, 20.354746], [5.109127, 3.597887, 20.957424], [3.650827, 6.004534, 21.726211], [5.10903, 8.430117, 22.421277], [3.651725, 1.263614, 0.341243], [5.109291, 3.68971, 1.030696], [3.650681, 6.098647, 1.798343], [5.109035, 8.52583, 2.41012], [3.651088, 2.237613, 3.063043], [5.109074, 4.68022, 3.879347], [3.652639, 7.032489, 4.585357], [5.109949, 0.734752, 5.129241], [5.114869, 6.590057, 16.983047], [3.65072, 2.230894, 15.744891], [5.107432, 4.604322, 15.082424], [3.649486, 7.084688, 14.579804], [5.129951, 0.66645, 13.814172], [3.648842, 3.102243, 13.032364], [5.127863, 5.630649, 12.400714], [3.681754, 8.033573, 11.780888], [5.117299, 1.645449, 10.99782], [3.653653, 4.114947, 10.365229], [5.120773, 6.612678, 9.744876], [3.645768, 9.034469, 8.899865], [5.111623, 2.624384, 8.198041], [3.649041, 5.09844, 7.680712], [5.113069, 7.471657, 7.018344], [3.651842, 3.115812, 5.772145], [6.566997, 8.968401, 17.636592], [8.024975, 2.668006, 18.171411], [6.566997, 5.019463, 18.872723], [8.025564, 7.460093, 19.696589], [6.566997, 1.171463, 20.354349], [8.024867, 3.597887, 20.957424], [6.566997, 6.004318, 21.724194], [8.024964, 8.430117, 22.421277], [6.566997, 1.264214, 0.340332], [8.024702, 3.68971, 1.030696], [6.566997, 6.098795, 1.796772], [8.024959, 8.52583, 2.41012], [6.566997, 2.23703, 3.06414], [8.02492, 4.68022, 3.879347], [6.566997, 7.031225, 4.584514], [8.024045, 0.734752, 5.129241], [8.019125, 6.590057, 16.983047], [6.566997, 2.21988, 15.739867], [8.026562, 4.604322, 15.082424], [6.566997, 7.07469, 14.52251], [8.004043, 0.66645, 13.814172], [6.566997, 3.120628, 13.03704], [8.00613, 5.630649, 12.400714], [6.566997, 8.037284, 11.763985], [8.016695, 1.645449, 10.99782], [6.566997, 4.088091, 10.358611], [8.013221, 6.612678, 9.744876], [6.566997, 9.009102, 8.954641], [8.022371, 2.624384, 8.198041], [6.566997, 5.097126, 7.68583], [8.020925, 7.471657, 7.018344], [6.566997, 3.118782, 5.774607]]}}, {"cell": "Σ9(221) tilt boundary with one Cr", "site": "in place of one Au, 0.0 Å from site 6, with like sites only 2.92 Å apart, 11 neighbours at 2.83–2.94 Å and the next at 4.11, +3.8 µB", "energy_from_the_grain_eV": 0.099, "dft_version": "0.2.0", "k_mesh": [4, 4, 2], "energy_eV": -1253913.0401141925, "stress_GPa": [[1.96, -0.0, -0.0], [-0.0, 0.9508, -0.0177], [-0.0, -0.0177, 0.2905]], "total_site_moment_bohr_magnetons": 4.08, "start_made_by": "relaxation in the learned potential PET-OMat", "start_angstrom": {"symbols": ["Au", "Au", "Au", "Au", "Au", "Au", "Au", "Au", "Au", "Au", "Au", "Au", "Au", "Au", "Au", "Au", "Au", "Au", "Au", "Au", "Au", "Au", "Au", "Au", "Au", "Au", "Au", "Au", "Au", "Au", "Au", "Au", "Au", "Au", "Au", "Au", "Au", "Au", "Au", "Au", "Au", "Au", "Au", "Au", "Au", "Au", "Au", "Au", "Au", "Au", "Au", "Au", "Au", "Au", "Au", "Au", "Au", "Au", "Au", "Au", "Au", "Au", "Au", "Au", "Au", "Au", "Cr", "Au", "Au", "Au", "Au", "Au", "Au", "Au", "Au", "Au", "Au", "Au", "Au", "Au", "Au", "Au", "Au", "Au", "Au", "Au", "Au", "Au", "Au", "Au", "Au", "Au", "Au", "Au", "Au", "Au"], "cell": [[8.748961, 0.0, 0.0], [0.0, 8.748961, 0.0], [0.0, 0.874896, 22.723757]], "positions": [[0.734958, 8.957774, 17.639023], [2.192516, 2.682181, 18.180507], [0.69445, 5.023973, 18.887562], [2.192516, 7.464933, 19.697743], [0.734438, 1.190403, 20.343019], [2.192516, 3.613019, 20.956173], [0.738891, 6.014629, 21.728714], [2.192516, 8.445984, 22.408838], [0.735294, 1.263922, 0.337871], [2.192516, 3.687459, 1.02598], [0.732174, 6.104495, 1.782136], [2.192516, 8.525867, 2.409249], [0.73403, 2.240563, 3.057649], [2.192516, 4.690876, 3.863946], [0.733233, 7.040325, 4.571947], [2.192516, 0.742228, 5.12806], [2.192516, 6.553928, 17.009236], [0.734882, 2.223727, 15.764092], [2.192516, 4.592385, 15.083853], [0.73805, 7.065802, 14.593567], [2.192516, 0.665052, 13.867779], [0.731977, 3.084713, 13.036913], [2.192516, 5.587031, 12.407081], [0.734155, 8.028948, 11.79476], [2.192516, 1.661617, 10.973249], [0.732893, 4.100443, 10.362054], [2.192516, 6.60621, 9.733113], [0.734912, 9.026039, 8.895358], [2.192516, 2.624097, 8.178274], [0.734348, 5.095444, 7.687378], [2.192516, 7.462255, 7.002766], [0.734822, 3.132964, 5.759071], [3.650074, 8.957774, 17.639023], [5.135965, 2.716152, 18.178003], [3.690583, 5.023973, 18.887562], [5.113232, 7.459678, 19.691318], [3.650595, 1.190403, 20.343019], [5.120661, 3.609916, 20.943673], [3.646142, 6.014629, 21.728714], [5.110052, 8.43894, 22.41059], [3.649738, 1.263922, 0.337871], [5.110737, 3.692305, 1.021705], [3.652859, 6.104495, 1.782136], [5.110055, 8.529548, 2.404843], [3.651003, 2.240563, 3.057649], [5.109497, 4.691038, 3.865045], [3.651799, 7.040325, 4.571947], [5.108789, 0.742413, 5.126558], [5.138528, 6.55526, 17.018989], [3.650151, 2.223727, 15.764092], [5.106075, 4.59683, 15.092797], [3.646983, 7.065802, 14.593567], [5.106715, 0.661215, 13.872102], [3.653055, 3.084713, 13.036913], [5.107066, 5.588833, 12.413538], [3.650878, 8.028948, 11.79476], [5.109006, 1.660025, 10.969505], [3.65214, 4.100443, 10.362054], [5.108842, 6.605512, 9.734636], [3.65012, 9.026039, 8.895358], [5.109319, 2.622607, 8.175579], [3.650685, 5.095444, 7.687378], [5.109476, 7.463003, 7.003973], [3.650211, 3.132964, 5.759071], [6.566997, 8.979279, 17.637197], [7.998029, 2.716152, 18.178003], [6.566997, 5.060848, 18.951116], [8.020762, 7.459678, 19.691318], [6.566997, 1.172935, 20.351716], [8.013332, 3.609916, 20.943673], [6.566997, 5.995352, 21.682624], [8.023942, 8.43894, 22.41059], [6.566997, 1.267964, 0.337134], [8.023257, 3.692305, 1.021705], [6.566997, 6.100542, 1.771685], [8.023939, 8.529548, 2.404843], [6.566997, 2.241583, 3.056751], [8.024497, 4.691038, 3.865045], [6.566997, 7.041726, 4.568792], [8.025205, 0.742413, 5.126558], [7.995466, 6.55526, 17.018989], [6.566997, 2.228957, 15.751445], [8.027918, 4.59683, 15.092797], [6.566997, 7.064637, 14.58766], [8.027278, 0.661215, 13.872102], [6.566997, 3.084426, 13.034266], [8.026928, 5.588833, 12.413538], [6.566997, 8.029126, 11.797375], [8.024987, 1.660025, 10.969505], [6.566997, 4.102725, 10.364092], [8.025151, 6.605512, 9.734636], [6.566997, 9.024243, 8.896497], [8.024675, 2.622607, 8.175579], [6.566997, 5.094513, 7.687867], [8.024518, 7.463003, 7.003973], [6.566997, 3.13283, 5.75762]]}, "relaxed_by_dft_angstrom": {"symbols": ["Au", "Au", "Au", "Au", "Au", "Au", "Au", "Au", "Au", "Au", "Au", "Au", "Au", "Au", "Au", "Au", "Au", "Au", "Au", "Au", "Au", "Au", "Au", "Au", "Au", "Au", "Au", "Au", "Au", "Au", "Au", "Au", "Au", "Au", "Au", "Au", "Au", "Au", "Au", "Au", "Au", "Au", "Au", "Au", "Au", "Au", "Au", "Au", "Au", "Au", "Au", "Au", "Au", "Au", "Au", "Au", "Au", "Au", "Au", "Au", "Au", "Au", "Au", "Au", "Au", "Au", "Cr", "Au", "Au", "Au", "Au", "Au", "Au", "Au", "Au", "Au", "Au", "Au", "Au", "Au", "Au", "Au", "Au", "Au", "Au", "Au", "Au", "Au", "Au", "Au", "Au", "Au", "Au", "Au", "Au", "Au"], "cell": [[8.748961, 0.0, 0.0], [0.0, 8.748961, 0.0], [0.0, 0.874896, 22.723757]], "positions": [[0.738034, 8.961385, 17.650783], [2.192516, 2.67803, 18.191194], [0.702508, 5.021453, 18.880388], [2.192516, 7.459306, 19.699463], [0.735635, 1.18216, 20.360668], [2.192516, 3.610227, 20.962774], [0.736534, 6.009941, 21.72706], [2.192516, 8.437179, 22.418067], [0.734754, 1.271039, 0.341099], [2.192516, 3.695822, 1.028127], [0.73237, 6.106671, 1.789089], [2.192516, 8.529452, 2.406678], [0.733016, 2.244184, 3.056432], [2.192516, 4.688538, 3.866849], [0.734069, 7.038675, 4.574355], [2.192516, 0.738802, 5.124343], [2.192516, 6.562575, 17.000997], [0.73421, 2.22752, 15.767742], [2.192516, 4.595118, 15.078148], [0.740342, 7.068282, 14.579902], [2.192516, 0.672176, 13.86632], [0.730863, 3.086786, 13.038798], [2.192516, 5.586099, 12.397659], [0.733138, 8.031073, 11.793769], [2.192516, 1.662779, 10.973515], [0.732972, 4.09754, 10.358987], [2.192516, 6.605511, 9.729164], [0.734523, 9.023689, 8.899759], [2.192516, 2.621155, 8.177177], [0.734123, 5.092846, 7.683831], [2.192516, 7.462967, 7.00396], [0.734154, 3.126271, 5.758467], [3.646999, 8.961385, 17.650783], [5.129552, 2.699437, 18.18861], [3.682525, 5.021453, 18.880388], [5.113969, 7.449826, 19.693233], [3.649398, 1.18216, 20.360668], [5.120228, 3.610641, 20.938332], [3.648499, 6.009941, 21.72706], [5.111934, 8.432361, 22.414518], [3.650278, 1.271039, 0.341099], [5.111558, 3.699371, 1.021628], [3.652663, 6.106671, 1.789089], [5.109579, 8.53359, 2.39912], [3.652017, 2.244184, 3.056432], [5.109917, 4.691249, 3.86888], [3.650963, 7.038675, 4.574355], [5.108773, 0.739122, 5.121593], [5.131618, 6.575508, 17.007537], [3.650822, 2.22752, 15.767742], [5.107196, 4.604448, 15.094247], [3.644691, 7.068282, 14.579902], [5.108262, 0.66756, 13.873421], [3.65417, 3.086786, 13.038798], [5.107553, 5.587478, 12.407629], [3.651894, 8.031073, 11.793769], [5.109849, 1.661636, 10.972115], [3.65206, 4.09754, 10.358987], [5.108814, 6.603479, 9.731529], [3.65051, 9.023689, 8.899759], [5.109545, 2.619597, 8.175605], [3.65091, 5.092846, 7.683831], [5.10979, 7.463809, 7.004481], [3.650879, 3.126271, 5.758467], [6.566997, 8.978538, 17.643846], [8.004441, 2.699437, 18.18861], [6.566997, 5.047659, 18.90576], [8.020025, 7.449826, 19.693233], [6.566997, 1.166592, 20.361756], [8.013765, 3.610641, 20.938332], [6.566997, 5.991028, 21.685056], [8.022059, 8.432361, 22.414518], [6.566997, 1.277611, 0.334188], [8.022435, 3.699371, 1.021628], [6.566997, 6.105027, 1.781798], [8.024414, 8.53359, 2.39912], [6.566997, 2.244729, 3.053868], [8.024077, 4.691249, 3.86888], [6.566997, 7.04282, 4.5711], [8.025221, 0.739122, 5.121593], [8.002375, 6.575508, 17.007537], [6.566997, 2.236444, 15.759938], [8.026798, 4.604448, 15.094247], [6.566997, 7.06972, 14.578775], [8.025732, 0.66756, 13.873421], [6.566997, 3.089171, 13.038247], [8.026441, 5.587478, 12.407629], [6.566997, 8.02911, 11.797385], [8.024144, 1.661636, 10.972115], [6.566997, 4.100028, 10.361079], [8.025179, 6.603479, 9.731529], [6.566997, 9.022218, 8.901859], [8.024449, 2.619597, 8.175605], [6.566997, 5.091935, 7.684352], [8.024204, 7.463809, 7.004481], [6.566997, 3.126067, 5.756967]]}}, {"cell": "clean Σ11(113) tilt boundary", "k_mesh": [4, 4, 2], "energy_eV": -1263695.1050534805, "stress_GPa": [[1.6013, 0.0228, -0.0602], [0.0228, 1.009, -0.0839], [-0.0602, -0.0839, 0.1366]], "total_site_moment_bohr_magnetons": 0.0, "start_made_by": "relaxation in the learned potential PET-OMat", "start_angstrom": {"symbols": ["Au", "Au", "Au", "Au", "Au", "Au", "Au", "Au", "Au", "Au", "Au", "Au", "Au", "Au", "Au", "Au", "Au", "Au", "Au", "Au", "Au", "Au", "Au", "Au", "Au", "Au", "Au", "Au", "Au", "Au", "Au", "Au", "Au", "Au", "Au", "Au", "Au", "Au", "Au", "Au", "Au", "Au", "Au", "Au", "Au", "Au", "Au", "Au", "Au", "Au", "Au", "Au", "Au", "Au", "Au", "Au", "Au", "Au", "Au", "Au", "Au", "Au", "Au", "Au", "Au", "Au", "Au", "Au", "Au", "Au", "Au", "Au", "Au", "Au", "Au", "Au", "Au", "Au", "Au", "Au", "Au", "Au", "Au", "Au", "Au", "Au", "Au", "Au", "Au", "Au", "Au", "Au", "Au", "Au", "Au", "Au"], "cell": [[8.748961, 0.0, -0.0], [0.0, 9.672341, 0.0], [-1.45816, 0.322411, 20.203903]], "positions": [[1.474496, 0.889188, 15.903014], [1.472455, 3.501271, 17.052538], [0.012107, 1.27836, 18.371809], [0.009896, 3.880504, 19.562474], [2.925532, 1.340649, 0.649553], [2.923322, 3.942793, 1.840217], [1.462973, 1.719882, 3.159488], [1.460933, 4.331966, 4.309012], [0.013176, 3.117841, 14.535569], [1.46879, 0.89803, 13.159774], [1.469209, 3.515287, 12.022887], [0.009664, 1.307419, 10.686783], [2.925765, 3.913735, 9.525243], [1.46622, 1.705866, 8.18914], [1.466639, 4.323123, 7.052253], [2.922253, 2.103312, 5.676458], [2.932656, 5.725358, 15.903014], [2.930615, 8.337442, 17.052538], [1.470267, 6.114531, 18.371809], [1.468057, 8.716675, 19.562474], [4.383692, 6.17682, 0.649553], [4.381482, 8.778964, 1.840217], [2.921134, 6.556053, 3.159488], [2.919093, 9.168136, 4.309012], [1.471336, 7.954012, 14.535569], [2.92695, 5.734201, 13.159774], [2.927369, 8.351458, 12.022887], [1.467824, 6.143589, 10.686783], [4.383925, 8.749905, 9.525243], [2.92438, 6.542037, 8.18914], [2.924799, 9.159294, 7.052253], [4.380413, 6.939483, 5.676458], [4.390816, 0.889188, 15.903014], [4.388776, 3.501271, 17.052538], [2.928428, 1.27836, 18.371809], [2.926217, 3.880504, 19.562474], [5.841853, 1.340649, 0.649553], [5.839642, 3.942793, 1.840217], [4.379294, 1.719882, 3.159488], [4.377253, 4.331966, 4.309012], [2.929496, 3.117841, 14.535569], [4.38511, 0.89803, 13.159774], [4.385529, 3.515287, 12.022887], [2.925984, 1.307419, 10.686783], [5.842086, 3.913735, 9.525243], [4.382541, 1.705866, 8.18914], [4.382959, 4.323123, 7.052253], [5.838574, 2.103312, 5.676458], [5.848977, 5.725358, 15.903014], [5.846936, 8.337442, 17.052538], [4.386588, 6.114531, 18.371809], [4.384377, 8.716675, 19.562474], [7.300013, 6.17682, 0.649553], [7.297802, 8.778964, 1.840217], [5.837454, 6.556053, 3.159488], [5.835413, 9.168136, 4.309012], [4.387656, 7.954012, 14.535569], [5.84327, 5.734201, 13.159774], [5.843689, 8.351458, 12.022887], [4.384144, 6.143589, 10.686783], [7.300246, 8.749905, 9.525243], [5.840701, 6.542037, 8.18914], [5.84112, 9.159294, 7.052253], [7.296734, 6.939483, 5.676458], [7.307137, 0.889188, 15.903014], [7.305096, 3.501271, 17.052538], [5.844748, 1.27836, 18.371809], [5.842537, 3.880504, 19.562474], [0.009212, 1.340649, 0.649553], [0.007001, 3.942793, 1.840217], [7.295614, 1.719882, 3.159488], [7.293574, 4.331966, 4.309012], [5.845817, 3.117841, 14.535569], [7.301431, 0.89803, 13.159774], [7.30185, 3.515287, 12.022887], [5.842305, 1.307419, 10.686783], [0.009445, 3.913735, 9.525243], [7.298861, 1.705866, 8.18914], [7.29928, 4.323123, 7.052253], [0.005933, 2.103312, 5.676458], [0.016336, 5.725358, 15.903014], [0.014295, 8.337442, 17.052538], [7.302908, 6.114531, 18.371809], [7.300698, 8.716675, 19.562474], [1.467372, 6.17682, 0.649553], [1.465161, 8.778964, 1.840217], [0.004813, 6.556053, 3.159488], [0.002772, 9.168136, 4.309012], [7.303977, 7.954012, 14.535569], [0.010629, 5.734201, 13.159774], [0.011048, 8.351458, 12.022887], [7.300465, 6.143589, 10.686783], [1.467605, 8.749905, 9.525243], [0.00806, 6.542037, 8.18914], [0.008479, 9.159294, 7.052253], [1.464093, 6.939483, 5.676458]]}, "relaxed_by_dft_angstrom": {"symbols": ["Au", "Au", "Au", "Au", "Au", "Au", "Au", "Au", "Au", "Au", "Au", "Au", "Au", "Au", "Au", "Au", "Au", "Au", "Au", "Au", "Au", "Au", "Au", "Au", "Au", "Au", "Au", "Au", "Au", "Au", "Au", "Au", "Au", "Au", "Au", "Au", "Au", "Au", "Au", "Au", "Au", "Au", "Au", "Au", "Au", "Au", "Au", "Au", "Au", "Au", "Au", "Au", "Au", "Au", "Au", "Au", "Au", "Au", "Au", "Au", "Au", "Au", "Au", "Au", "Au", "Au", "Au", "Au", "Au", "Au", "Au", "Au", "Au", "Au", "Au", "Au", "Au", "Au", "Au", "Au", "Au", "Au", "Au", "Au", "Au", "Au", "Au", "Au", "Au", "Au", "Au", "Au", "Au", "Au", "Au", "Au"], "cell": [[8.748961, 0.0, 0.0], [0.0, 9.672341, 0.0], [-1.45816, 0.322411, 20.203903]], "positions": [[1.462733, 0.82337, 15.901835], [1.465332, 3.448402, 17.048125], [0.008065, 1.247848, 18.374719], [0.009498, 3.867455, 19.557189], [2.92593, 1.353698, 0.654838], [2.927363, 3.973306, 1.837307], [1.470097, 1.772751, 3.163901], [1.472696, 4.397784, 4.310191], [0.010022, 3.039723, 14.536268], [1.473554, 0.843399, 13.15572], [1.470501, 3.47619, 12.028495], [0.010741, 1.298794, 10.679949], [2.924688, 3.92236, 9.532078], [1.464928, 1.744964, 8.183531], [1.461875, 4.377754, 7.056307], [2.925407, 2.181431, 5.675758], [2.920893, 5.65954, 15.901835], [2.923492, 8.284573, 17.048125], [1.466226, 6.084018, 18.374719], [1.467659, 8.703626, 19.557189], [4.384091, 6.189869, 0.654838], [4.385524, 8.809476, 1.837307], [2.928257, 6.608922, 3.163901], [2.930856, 9.233954, 4.310191], [1.468182, 7.875893, 14.536268], [2.931714, 5.67957, 13.15572], [2.928662, 8.31236, 12.028495], [1.468901, 6.134964, 10.679949], [4.382848, 8.75853, 9.532078], [2.923088, 6.581134, 8.183531], [2.920035, 9.213925, 7.056307], [4.383567, 7.017601, 5.675758], [4.379053, 0.82337, 15.901835], [4.381652, 3.448402, 17.048125], [2.924386, 1.247848, 18.374719], [2.925819, 3.867455, 19.557189], [5.842251, 1.353698, 0.654838], [5.843684, 3.973306, 1.837307], [4.386417, 1.772751, 3.163901], [4.389017, 4.397784, 4.310191], [2.926343, 3.039723, 14.536268], [4.389874, 0.843399, 13.15572], [4.386822, 3.47619, 12.028495], [2.927061, 1.298794, 10.679949], [5.841008, 3.92236, 9.532078], [4.381248, 1.744964, 8.183531], [4.378195, 4.377754, 7.056307], [5.841727, 2.181431, 5.675758], [5.837213, 5.65954, 15.901835], [5.839812, 8.284573, 17.048125], [4.382546, 6.084018, 18.374719], [4.383979, 8.703626, 19.557189], [7.300411, 6.189869, 0.654838], [7.301844, 8.809476, 1.837307], [5.844578, 6.608922, 3.163901], [5.847177, 9.233954, 4.310191], [4.384503, 7.875893, 14.536268], [5.848035, 5.67957, 13.15572], [5.844982, 8.31236, 12.028495], [4.385221, 6.134964, 10.679949], [7.299168, 8.75853, 9.532078], [5.839408, 6.581134, 8.183531], [5.836355, 9.213925, 7.056307], [7.299887, 7.017601, 5.675758], [7.295373, 0.82337, 15.901835], [7.297973, 3.448402, 17.048125], [5.840706, 1.247848, 18.374719], [5.842139, 3.867455, 19.557189], [0.00961, 1.353698, 0.654838], [0.011043, 3.973306, 1.837307], [7.302738, 1.772751, 3.163901], [7.305337, 4.397784, 4.310191], [5.842663, 3.039723, 14.536268], [7.306195, 0.843399, 13.15572], [7.303142, 3.47619, 12.028495], [5.843382, 1.298794, 10.679949], [0.008368, 3.92236, 9.532078], [7.297568, 1.744964, 8.183531], [7.294516, 4.377754, 7.056307], [0.009086, 2.181431, 5.675758], [0.004572, 5.65954, 15.901835], [0.007172, 8.284573, 17.048125], [7.298866, 6.084018, 18.374719], [7.300299, 8.703626, 19.557189], [1.46777, 6.189869, 0.654838], [1.469203, 8.809476, 1.837307], [0.011937, 6.608922, 3.163901], [0.014536, 9.233954, 4.310191], [7.300823, 7.875893, 14.536268], [0.015394, 5.67957, 13.15572], [0.012341, 8.31236, 12.028495], [7.301542, 6.134964, 10.679949], [1.466528, 8.75853, 9.532078], [0.006767, 6.581134, 8.183531], [0.003715, 9.213925, 7.056307], [1.467247, 7.017601, 5.675758]]}}, {"cell": "Σ11(113) tilt boundary with one Cr", "site": "in place of one Au, 0.0 Å from site 2, with like sites only 2.92 Å apart, 12 neighbours at 2.83–2.93 Å and the next at 4.11, +3.8 µB", "energy_from_the_grain_eV": 0.009, "dft_version": "0.2.0", "k_mesh": [4, 4, 2], "energy_eV": -1253914.586902812, "stress_GPa": [[1.7235, 0.0119, -0.0504], [0.0119, 1.153, -0.0757], [-0.0504, -0.0757, 0.3314]], "total_site_moment_bohr_magnetons": 4.0, "start_made_by": "relaxation in the learned potential PET-OMat", "start_angstrom": {"symbols": ["Au", "Cr", "Au", "Au", "Au", "Au", "Au", "Au", "Au", "Au", "Au", "Au", "Au", "Au", "Au", "Au", "Au", "Au", "Au", "Au", "Au", "Au", "Au", "Au", "Au", "Au", "Au", "Au", "Au", "Au", "Au", "Au", "Au", "Au", "Au", "Au", "Au", "Au", "Au", "Au", "Au", "Au", "Au", "Au", "Au", "Au", "Au", "Au", "Au", "Au", "Au", "Au", "Au", "Au", "Au", "Au", "Au", "Au", "Au", "Au", "Au", "Au", "Au", "Au", "Au", "Au", "Au", "Au", "Au", "Au", "Au", "Au", "Au", "Au", "Au", "Au", "Au", "Au", "Au", "Au", "Au", "Au", "Au", "Au", "Au", "Au", "Au", "Au", "Au", "Au", "Au", "Au", "Au", "Au", "Au", "Au"], "cell": [[8.748961, 0.0, 0.0], [0.0, 9.672341, 0.0], [-1.45816, 0.322411, 20.203903]], "positions": [[1.45835, 0.843665, 15.91376], [1.460019, 3.431111, 17.072167], [0.023824, 1.273019, 18.359868], [0.024936, 3.8839, 19.534781], [2.92558, 1.378955, 0.665399], [2.930002, 4.006628, 1.834923], [1.4706, 1.801872, 3.163792], [1.477409, 4.423779, 4.312762], [0.026119, 3.017884, 14.581496], [1.472209, 0.827084, 13.165884], [1.473586, 3.465139, 12.042482], [0.013621, 1.295614, 10.690614], [2.928926, 3.922858, 9.538831], [1.47037, 1.753398, 8.191651], [1.463418, 4.389895, 7.060788], [2.927941, 2.198766, 5.678411], [2.893047, 5.596316, 15.923881], [2.912513, 8.264288, 17.041135], [1.465688, 6.064074, 18.366067], [1.468726, 8.724764, 19.548202], [4.384014, 6.217328, 0.651414], [4.386945, 8.838823, 1.834421], [2.931895, 6.637885, 3.16314], [2.930242, 9.258444, 4.311088], [1.464801, 7.845435, 14.542024], [2.937701, 5.658909, 13.168364], [2.929933, 8.299544, 12.040116], [1.472907, 6.130866, 10.691015], [4.385059, 8.759478, 9.537394], [2.925321, 6.589101, 8.188754], [2.925111, 9.226435, 7.05953], [4.385953, 7.036145, 5.678334], [4.381959, 0.783878, 15.907079], [4.346083, 3.424365, 17.058095], [2.905566, 1.274517, 18.35988], [2.91262, 3.884859, 19.534685], [5.838998, 1.383306, 0.646502], [5.846222, 4.001099, 1.837602], [4.389764, 1.801417, 3.163953], [4.393333, 4.423263, 4.311067], [2.903745, 3.019475, 14.580778], [4.388833, 0.829958, 13.16273], [4.389995, 3.463254, 12.040962], [2.931125, 1.295741, 10.691436], [5.844584, 3.925508, 9.53748], [4.386288, 1.754083, 8.189999], [4.378813, 4.390765, 7.058342], [5.844648, 2.201838, 5.678636], [5.831157, 5.616186, 15.915533], [5.837381, 8.258252, 17.052571], [4.388973, 6.097696, 18.38214], [4.380874, 8.727748, 19.553781], [7.302334, 6.214275, 0.660923], [7.302642, 8.843519, 1.834599], [5.848342, 6.639067, 3.162646], [5.846936, 9.260483, 4.312593], [4.380193, 7.842078, 14.544518], [5.850036, 5.65852, 13.168468], [5.845176, 8.297546, 12.034691], [4.386852, 6.129982, 10.689471], [7.303999, 8.759657, 9.538242], [5.841787, 6.589685, 8.191101], [5.841649, 9.227092, 7.060675], [7.301435, 7.038767, 5.680084], [7.284243, 0.783588, 15.906929], [7.324769, 3.423429, 17.058374], [5.839637, 1.25392, 18.374754], [5.843128, 3.88354, 19.555636], [0.011846, 1.383271, 0.647204], [0.015024, 4.001276, 1.837904], [7.304388, 1.803402, 3.161789], [7.309538, 4.42706, 4.316619], [5.838921, 3.007907, 14.552668], [7.305024, 0.828623, 13.162086], [7.305388, 3.463365, 12.042357], [5.846923, 1.29426, 10.685793], [0.013413, 3.922967, 9.541806], [7.303285, 1.754419, 8.188909], [7.297747, 4.392253, 7.064262], [0.012398, 2.202127, 5.678576], [0.020144, 5.595245, 15.924031], [0.012499, 8.263559, 17.040936], [7.292338, 6.096041, 18.382333], [7.305473, 8.726923, 19.55377], [1.471889, 6.217532, 0.651767], [1.468837, 8.838852, 1.834514], [0.015608, 6.638838, 3.163077], [0.013928, 9.261032, 4.313055], [7.298405, 7.840333, 14.544433], [0.014892, 5.658677, 13.168446], [0.012254, 8.29888, 12.03964], [7.305664, 6.13011, 10.689949], [1.470887, 8.760753, 9.539976], [0.01105, 6.590098, 8.191559], [0.00966, 9.227224, 7.061094], [1.467973, 7.036821, 5.678039]]}, "relaxed_by_dft_angstrom": {"symbols": ["Au", "Cr", "Au", "Au", "Au", "Au", "Au", "Au", "Au", "Au", "Au", "Au", "Au", "Au", "Au", "Au", "Au", "Au", "Au", "Au", "Au", "Au", "Au", "Au", "Au", "Au", "Au", "Au", "Au", "Au", "Au", "Au", "Au", "Au", "Au", "Au", "Au", "Au", "Au", "Au", "Au", "Au", "Au", "Au", "Au", "Au", "Au", "Au", "Au", "Au", "Au", "Au", "Au", "Au", "Au", "Au", "Au", "Au", "Au", "Au", "Au", "Au", "Au", "Au", "Au", "Au", "Au", "Au", "Au", "Au", "Au", "Au", "Au", "Au", "Au", "Au", "Au", "Au", "Au", "Au", "Au", "Au", "Au", "Au", "Au", "Au", "Au", "Au", "Au", "Au", "Au", "Au", "Au", "Au", "Au", "Au"], "cell": [[8.748961, 0.0, 0.0], [0.0, 9.672341, 0.0], [-1.45816, 0.322411, 20.203903]], "positions": [[1.45835, 0.843665, 15.91376], [1.460019, 3.431111, 17.072167], [0.023824, 1.273019, 18.359868], [0.024936, 3.8839, 19.534781], [2.92558, 1.378955, 0.665399], [2.930002, 4.006628, 1.834923], [1.4706, 1.801872, 3.163792], [1.477409, 4.423779, 4.312762], [0.026119, 3.017884, 14.581496], [1.472209, 0.827084, 13.165884], [1.473586, 3.465139, 12.042482], [0.013621, 1.295614, 10.690614], [2.928926, 3.922858, 9.538831], [1.47037, 1.753398, 8.191651], [1.463418, 4.389895, 7.060788], [2.927941, 2.198766, 5.678411], [2.893047, 5.596316, 15.923881], [2.912513, 8.264288, 17.041135], [1.465688, 6.064074, 18.366067], [1.468726, 8.724764, 19.548202], [4.384014, 6.217328, 0.651414], [4.386945, 8.838823, 1.834421], [2.931895, 6.637885, 3.16314], [2.930242, 9.258444, 4.311088], [1.464801, 7.845435, 14.542024], [2.937701, 5.658909, 13.168364], [2.929933, 8.299544, 12.040116], [1.472907, 6.130866, 10.691015], [4.385059, 8.759478, 9.537394], [2.925321, 6.589101, 8.188754], [2.925111, 9.226435, 7.05953], [4.385953, 7.036145, 5.678334], [4.381959, 0.783878, 15.907079], [4.346083, 3.424365, 17.058095], [2.905566, 1.274517, 18.35988], [2.91262, 3.884859, 19.534685], [5.838998, 1.383306, 0.646502], [5.846222, 4.001099, 1.837602], [4.389764, 1.801417, 3.163953], [4.393333, 4.423263, 4.311067], [2.903745, 3.019475, 14.580778], [4.388833, 0.829958, 13.16273], [4.389995, 3.463254, 12.040962], [2.931125, 1.295741, 10.691436], [5.844584, 3.925508, 9.53748], [4.386288, 1.754083, 8.189999], [4.378813, 4.390765, 7.058342], [5.844648, 2.201838, 5.678636], [5.831157, 5.616186, 15.915533], [5.837381, 8.258252, 17.052571], [4.388973, 6.097696, 18.38214], [4.380874, 8.727748, 19.553781], [7.302334, 6.214275, 0.660923], [7.302642, 8.843519, 1.834599], [5.848342, 6.639067, 3.162646], [5.846936, 9.260483, 4.312593], [4.380193, 7.842078, 14.544518], [5.850036, 5.65852, 13.168468], [5.845176, 8.297546, 12.034691], [4.386852, 6.129982, 10.689471], [7.303999, 8.759657, 9.538242], [5.841787, 6.589685, 8.191101], [5.841649, 9.227092, 7.060675], [7.301435, 7.038767, 5.680084], [7.284243, 0.783588, 15.906929], [7.324769, 3.423429, 17.058374], [5.839637, 1.25392, 18.374754], [5.843128, 3.88354, 19.555636], [0.011846, 1.383271, 0.647204], [0.015024, 4.001276, 1.837904], [7.304388, 1.803402, 3.161789], [7.309538, 4.42706, 4.316619], [5.838921, 3.007907, 14.552668], [7.305024, 0.828623, 13.162086], [7.305388, 3.463365, 12.042357], [5.846923, 1.29426, 10.685793], [0.013413, 3.922967, 9.541806], [7.303285, 1.754419, 8.188909], [7.297747, 4.392253, 7.064262], [0.012398, 2.202127, 5.678576], [0.020144, 5.595245, 15.924031], [0.012499, 8.263559, 17.040936], [7.292338, 6.096041, 18.382333], [7.305473, 8.726923, 19.55377], [1.471889, 6.217532, 0.651767], [1.468837, 8.838852, 1.834514], [0.015608, 6.638838, 3.163077], [0.013928, 9.261032, 4.313055], [7.298405, 7.840333, 14.544433], [0.014892, 5.658677, 13.168446], [0.012254, 8.29888, 12.03964], [7.305664, 6.13011, 10.689949], [1.470887, 8.760753, 9.539976], [0.01105, 6.590098, 8.191559], [0.00966, 9.227224, 7.061094], [1.467973, 7.036821, 5.678039]]}}, {"cell": "Σ11(113) tilt boundary with one Cr", "site": "in place of one Au, 0.0 Å from site 3, with like sites only 2.92 Å apart, 12 neighbours at 2.89–2.98 Å and the next at 4.13, +3.9 µB", "energy_from_the_grain_eV": 0.077, "dft_version": "0.2.0", "k_mesh": [4, 4, 2], "energy_eV": -1253914.5196132986, "stress_GPa": [[1.7128, 0.0198, -0.0571], [0.0198, 1.1118, -0.0822], [-0.0571, -0.0822, 0.2402]], "total_site_moment_bohr_magnetons": 4.1, "start_made_by": "relaxation in the learned potential PET-OMat", "start_angstrom": {"symbols": ["Au", "Au", "Au", "Au", "Au", "Au", "Au", "Au", "Au", "Au", "Au", "Au", "Au", "Au", "Au", "Au", "Au", "Au", "Au", "Au", "Au", "Au", "Au", "Au", "Au", "Au", "Au", "Au", "Au", "Au", "Au", "Cr", "Au", "Au", "Au", "Au", "Au", "Au", "Au", "Au", "Au", "Au", "Au", "Au", "Au", "Au", "Au", "Au", "Au", "Au", "Au", "Au", "Au", "Au", "Au", "Au", "Au", "Au", "Au", "Au", "Au", "Au", "Au", "Au", "Au", "Au", "Au", "Au", "Au", "Au", "Au", "Au", "Au", "Au", "Au", "Au", "Au", "Au", "Au", "Au", "Au", "Au", "Au", "Au", "Au", "Au", "Au", "Au", "Au", "Au", "Au", "Au", "Au", "Au", "Au", "Au"], "cell": [[8.748961, 0.0, 0.0], [0.0, 9.672341, 0.0], [-1.45816, 0.322411, 20.203903]], "positions": [[1.467956, 0.815747, 15.907188], [1.4647, 3.441361, 17.0557], [0.010587, 1.243495, 18.381152], [0.00892, 3.865567, 19.565044], [2.923554, 1.355722, 0.663464], [2.927653, 3.980471, 1.84605], [1.470792, 1.785759, 3.171095], [1.471471, 4.413532, 4.316677], [0.009155, 3.033853, 14.542459], [1.471117, 0.840877, 13.159376], [1.472181, 3.474633, 12.031795], [0.013052, 1.29856, 10.68], [2.927426, 3.928387, 9.533412], [1.470364, 1.757118, 8.186189], [1.4608, 4.393655, 7.060387], [2.928743, 2.201494, 5.680515], [2.917498, 5.653925, 15.905934], [2.927047, 8.277993, 17.055004], [1.468299, 6.079579, 18.383637], [1.469329, 8.701332, 19.565688], [4.385161, 6.186803, 0.666219], [4.384387, 8.814686, 1.835341], [2.942816, 6.622254, 3.199311], [2.944922, 9.23593, 4.321755], [1.469313, 7.87086, 14.539114], [2.935152, 5.677203, 13.158016], [2.928497, 8.310826, 12.029151], [1.471998, 6.138159, 10.681603], [4.386128, 8.7617, 9.544259], [2.939464, 6.593662, 8.157446], [2.941568, 9.215264, 7.055496], [4.38205, 7.055559, 5.680603], [4.383379, 0.815966, 15.906283], [4.380567, 3.441397, 17.052967], [2.927188, 1.242908, 18.382139], [2.926463, 3.8638, 19.565058], [5.843429, 1.355538, 0.663478], [5.844837, 3.980654, 1.846233], [4.38464, 1.786538, 3.169336], [4.388801, 4.436837, 4.324129], [2.924677, 3.035012, 14.54018], [4.388396, 0.841635, 13.157619], [4.389021, 3.473322, 12.030442], [2.927688, 1.300423, 10.681203], [5.844948, 3.92858, 9.532784], [4.384263, 1.756664, 8.188005], [4.380048, 4.412501, 7.052044], [5.83661, 2.201754, 5.679748], [5.832466, 5.65241, 15.903208], [5.842744, 8.276571, 17.055783], [4.383137, 6.079905, 18.380478], [4.388138, 8.700669, 19.56676], [7.300829, 6.192855, 0.663621], [7.300625, 8.811543, 1.850985], [5.830258, 6.622969, 3.198825], [5.825931, 9.236511, 4.321115], [4.385985, 7.872944, 14.538812], [5.85062, 5.677612, 13.155667], [5.84722, 8.310204, 12.029245], [4.387257, 6.131411, 10.6777], [7.301448, 8.759766, 9.527857], [5.826112, 6.593456, 8.157528], [5.821923, 9.214803, 7.05491], [7.263577, 7.047845, 5.679675], [7.299475, 0.814387, 15.906311], [7.296011, 3.440972, 17.05306], [5.844062, 1.242751, 18.381084], [5.842407, 3.865461, 19.563625], [0.009087, 1.354337, 0.664668], [0.010926, 3.985363, 1.843053], [7.299411, 1.785449, 3.171454], [7.307571, 4.413737, 4.316744], [5.841129, 3.034984, 14.538771], [7.304881, 0.840238, 13.159218], [7.305655, 3.474654, 12.03123], [5.847896, 1.30002, 10.680547], [0.011712, 3.933005, 9.537811], [7.298652, 1.756426, 8.185434], [7.29887, 4.392854, 7.060449], [0.008837, 2.19438, 5.681023], [0.003121, 5.652336, 15.909463], [0.010773, 8.277412, 17.055077], [7.298904, 6.078935, 18.378613], [7.303171, 8.701151, 19.567084], [1.469408, 6.193048, 0.663572], [1.469376, 8.81139, 1.851089], [0.012484, 6.622969, 3.180594], [0.010483, 9.251319, 4.315226], [7.301587, 7.869226, 14.53981], [0.017897, 5.675642, 13.162235], [0.013856, 8.309704, 12.028832], [7.304435, 6.139222, 10.680059], [1.470405, 8.759437, 9.528663], [0.008452, 6.594976, 8.176294], [0.007536, 9.231098, 7.061111], [1.502493, 7.047755, 5.680944]]}, "relaxed_by_dft_angstrom": {"symbols": ["Au", "Au", "Au", "Au", "Au", "Au", "Au", "Au", "Au", "Au", "Au", "Au", "Au", "Au", "Au", "Au", "Au", "Au", "Au", "Au", "Au", "Au", "Au", "Au", "Au", "Au", "Au", "Au", "Au", "Au", "Au", "Cr", "Au", "Au", "Au", "Au", "Au", "Au", "Au", "Au", "Au", "Au", "Au", "Au", "Au", "Au", "Au", "Au", "Au", "Au", "Au", "Au", "Au", "Au", "Au", "Au", "Au", "Au", "Au", "Au", "Au", "Au", "Au", "Au", "Au", "Au", "Au", "Au", "Au", "Au", "Au", "Au", "Au", "Au", "Au", "Au", "Au", "Au", "Au", "Au", "Au", "Au", "Au", "Au", "Au", "Au", "Au", "Au", "Au", "Au", "Au", "Au", "Au", "Au", "Au", "Au"], "cell": [[8.748961, 0.0, 0.0], [0.0, 9.672341, 0.0], [-1.45816, 0.322411, 20.203903]], "positions": [[1.466486, 0.81461, 15.906655], [1.466117, 3.438297, 17.057083], [0.007895, 1.243283, 18.382843], [0.007787, 3.869026, 19.565606], [2.924973, 1.355993, 0.66319], [2.926773, 3.98301, 1.844076], [1.471817, 1.793033, 3.170223], [1.472136, 4.421904, 4.316805], [0.011839, 3.034804, 14.541692], [1.471668, 0.83984, 13.158035], [1.471605, 3.4763, 12.030127], [0.012191, 1.307806, 10.680035], [2.927014, 3.930586, 9.532807], [1.470075, 1.761942, 8.186096], [1.464764, 4.397604, 7.059575], [2.928708, 2.187536, 5.679863], [2.92211, 5.649151, 15.907171], [2.925334, 8.275598, 17.055397], [1.467026, 6.079222, 18.380718], [1.467392, 8.701291, 19.567518], [4.385401, 6.187016, 0.662652], [4.385581, 8.809133, 1.84011], [2.943109, 6.622758, 3.193239], [2.945734, 9.229058, 4.322277], [1.470062, 7.872707, 14.539967], [2.932858, 5.67594, 13.160378], [2.928837, 8.309246, 12.028453], [1.47154, 6.143419, 10.685353], [4.384589, 8.759026, 9.538949], [2.938732, 6.594343, 8.163277], [2.940954, 9.208566, 7.054051], [4.385042, 7.009266, 5.681309], [4.382745, 0.814801, 15.906839], [4.382788, 3.438608, 17.057111], [2.924565, 1.240062, 18.381194], [2.925208, 3.862314, 19.564744], [5.843929, 1.355049, 0.661405], [5.84397, 3.982549, 1.844349], [4.386166, 1.777161, 3.165374], [4.388177, 4.41726, 4.319753], [2.927817, 3.03378, 14.539866], [4.388578, 0.837528, 13.158847], [4.388095, 3.471851, 12.031126], [2.926834, 1.300767, 10.683742], [5.842851, 3.929976, 9.533584], [4.383327, 1.750052, 8.190738], [4.3813, 4.397198, 7.051832], [5.841278, 2.187922, 5.680054], [5.836944, 5.65014, 15.904273], [5.841009, 8.277129, 17.054798], [4.382566, 6.078694, 18.379125], [4.384616, 8.701098, 19.566466], [7.299964, 6.199037, 0.658595], [7.301954, 8.819559, 1.848937], [5.83012, 6.622772, 3.194667], [5.828968, 9.229048, 4.322478], [4.385734, 7.871247, 14.53927], [5.849422, 5.676035, 13.158295], [5.845473, 8.310003, 12.027888], [4.386143, 6.13227, 10.681536], [7.301413, 8.76734, 9.529756], [5.826931, 6.594596, 8.164464], [5.823475, 9.209161, 7.054234], [7.274461, 7.042501, 5.682587], [7.299136, 0.815591, 15.906426], [7.298378, 3.439779, 17.055105], [5.842317, 1.24323, 18.381515], [5.842229, 3.86817, 19.56583], [0.009759, 1.363791, 0.665276], [0.01065, 3.995843, 1.844403], [7.298948, 1.792954, 3.170825], [7.304294, 4.421967, 4.317388], [5.843778, 3.034342, 14.539418], [7.305475, 0.839935, 13.157764], [7.305592, 3.475451, 12.030115], [5.845455, 1.300758, 10.682338], [0.010848, 3.94204, 9.534834], [7.298098, 1.762438, 8.186667], [7.297009, 4.398639, 7.060088], [0.010393, 2.200815, 5.680469], [0.007655, 5.650862, 15.909228], [0.009435, 8.277615, 17.055006], [7.297839, 6.079936, 18.373957], [7.300593, 8.703973, 19.565818], [1.468776, 6.198895, 0.658317], [1.469191, 8.819144, 1.849122], [0.011241, 6.632977, 3.172424], [0.012846, 9.259395, 4.315116], [7.3019, 7.872651, 14.540634], [0.016475, 5.674916, 13.164174], [0.012309, 8.310918, 12.029828], [7.301862, 6.142565, 10.685339], [1.468216, 8.767959, 9.529544], [0.009426, 6.601513, 8.185124], [0.00791, 9.235829, 7.060473], [1.495286, 7.041892, 5.680017]]}}, {"cell": "Σ11(113) tilt boundary with one Cr", "site": "in place of one Au, 0.0 Å from site 1, with like sites only 2.75 Å apart, 11 neighbours at 2.71–2.94 Å and the next at 3.99, +3.8 µB", "energy_from_the_grain_eV": 0.097, "dft_version": "0.2.0", "k_mesh": [4, 4, 2], "energy_eV": -1253914.4997816675, "stress_GPa": [[1.7123, 0.019, -0.0634], [0.019, 1.1869, -0.0739], [-0.0634, -0.0739, 0.2788]], "total_site_moment_bohr_magnetons": 3.97, "start_made_by": "relaxation in the learned potential PET-OMat", "start_angstrom": {"symbols": ["Au", "Au", "Au", "Au", "Au", "Au", "Au", "Au", "Au", "Au", "Au", "Au", "Au", "Au", "Au", "Au", "Au", "Au", "Au", "Au", "Au", "Au", "Au", "Au", "Au", "Au", "Au", "Au", "Au", "Au", "Au", "Au", "Au", "Au", "Au", "Au", "Au", "Au", "Au", "Au", "Au", "Au", "Au", "Au", "Au", "Au", "Cr", "Au", "Au", "Au", "Au", "Au", "Au", "Au", "Au", "Au", "Au", "Au", "Au", "Au", "Au", "Au", "Au", "Au", "Au", "Au", "Au", "Au", "Au", "Au", "Au", "Au", "Au", "Au", "Au", "Au", "Au", "Au", "Au", "Au", "Au", "Au", "Au", "Au", "Au", "Au", "Au", "Au", "Au", "Au", "Au", "Au", "Au", "Au", "Au", "Au"], "cell": [[8.748961, 0.0, 0.0], [0.0, 9.672341, 0.0], [-1.45816, 0.322411, 20.203903]], "positions": [[1.465261, 0.811002, 15.904146], [1.46465, 3.441047, 17.057121], [0.010394, 1.247316, 18.379403], [0.007535, 3.872952, 19.562908], [2.924135, 1.367343, 0.664267], [2.931776, 3.99194, 1.848416], [1.470149, 1.806241, 3.176726], [1.474538, 4.437696, 4.312881], [0.009531, 3.021077, 14.543604], [1.471683, 0.824232, 13.155744], [1.47413, 3.458766, 12.030549], [0.013639, 1.290204, 10.68499], [2.94041, 3.916744, 9.502522], [1.462632, 1.741394, 8.19025], [1.498275, 4.387464, 7.055518], [2.941451, 2.249344, 5.704912], [2.917222, 5.647288, 15.902884], [2.924366, 8.275704, 17.052195], [1.467148, 6.083712, 18.379432], [1.470418, 8.710508, 19.564164], [4.384851, 6.203683, 0.663016], [4.384614, 8.832284, 1.85106], [2.935042, 6.635142, 3.17115], [2.92983, 9.273286, 4.323377], [1.467147, 7.858945, 14.537546], [2.934451, 5.660272, 13.153812], [2.929108, 8.293156, 12.026079], [1.472582, 6.114353, 10.67455], [4.386645, 8.74562, 9.532212], [2.940584, 6.558446, 8.166583], [2.934613, 9.230013, 7.067763], [4.384479, 7.004564, 5.690967], [4.379576, 0.810807, 15.905824], [4.380091, 3.440932, 17.053801], [2.925271, 1.248573, 18.381739], [2.927026, 3.873889, 19.568366], [5.842055, 1.368302, 0.664892], [5.841847, 3.992846, 1.84897], [4.385662, 1.81105, 3.175512], [4.390726, 4.430753, 4.375682], [2.92504, 3.02376, 14.539351], [4.388897, 0.823886, 13.157996], [4.388612, 3.455646, 12.023456], [2.93247, 1.287073, 10.680416], [5.829908, 3.917095, 9.502461], [4.385964, 1.787876, 8.179314], [4.379077, 4.39331, 7.08268], [5.829392, 2.251541, 5.704565], [5.83351, 5.647775, 15.903207], [5.840205, 8.274886, 17.054006], [4.382894, 6.08428, 18.379166], [4.384344, 8.710596, 19.56557], [7.298942, 6.205596, 0.662086], [7.299422, 8.833356, 1.849246], [5.841343, 6.636358, 3.171266], [5.841146, 9.274373, 4.322911], [4.38371, 7.860258, 14.536681], [5.850997, 5.660224, 13.153357], [5.84625, 8.292717, 12.025667], [4.386917, 6.116843, 10.682061], [7.302317, 8.745686, 9.534892], [5.825438, 6.558169, 8.166535], [5.833274, 9.230222, 7.067074], [7.30271, 7.054546, 5.679847], [7.294983, 0.809497, 15.905648], [7.294661, 3.439576, 17.047859], [5.840863, 1.246886, 18.380599], [5.844942, 3.874137, 19.562201], [0.008623, 1.367507, 0.661952], [0.01211, 3.997684, 1.844034], [7.301963, 1.806338, 3.177674], [7.308337, 4.438627, 4.312192], [5.838313, 3.023634, 14.535588], [7.30545, 0.824277, 13.156843], [7.30391, 3.459605, 12.030054], [5.84455, 1.287009, 10.679889], [0.010425, 3.913625, 9.528547], [7.309793, 1.740862, 8.189208], [7.259999, 4.38766, 7.054876], [0.011911, 2.220308, 5.684363], [-4.5e-05, 5.647365, 15.90492], [0.007651, 8.276704, 17.052442], [7.300165, 6.08449, 18.382113], [7.302463, 8.710816, 19.56614], [1.472191, 6.205281, 0.66308], [1.47048, 8.832733, 1.849235], [0.013763, 6.645607, 3.167529], [0.011251, 9.274101, 4.321856], [7.299259, 7.858768, 14.537351], [0.018057, 5.660088, 13.156721], [0.013421, 8.290529, 12.026742], [7.303157, 6.115514, 10.673247], [1.470747, 8.745705, 9.535446], [0.009298, 6.570105, 8.181173], [0.009834, 9.221652, 7.06741], [1.465427, 7.053953, 5.679762]]}, "relaxed_by_dft_angstrom": {"symbols": ["Au", "Au", "Au", "Au", "Au", "Au", "Au", "Au", "Au", "Au", "Au", "Au", "Au", "Au", "Au", "Au", "Au", "Au", "Au", "Au", "Au", "Au", "Au", "Au", "Au", "Au", "Au", "Au", "Au", "Au", "Au", "Au", "Au", "Au", "Au", "Au", "Au", "Au", "Au", "Au", "Au", "Au", "Au", "Au", "Au", "Au", "Cr", "Au", "Au", "Au", "Au", "Au", "Au", "Au", "Au", "Au", "Au", "Au", "Au", "Au", "Au", "Au", "Au", "Au", "Au", "Au", "Au", "Au", "Au", "Au", "Au", "Au", "Au", "Au", "Au", "Au", "Au", "Au", "Au", "Au", "Au", "Au", "Au", "Au", "Au", "Au", "Au", "Au", "Au", "Au", "Au", "Au", "Au", "Au", "Au", "Au"], "cell": [[8.748961, 0.0, 0.0], [0.0, 9.672341, 0.0], [-1.45816, 0.322411, 20.203903]], "positions": [[1.466401, 0.808536, 15.906414], [1.465836, 3.439876, 17.055667], [0.008403, 1.247288, 18.379621], [0.004978, 3.875363, 19.56165], [2.924983, 1.36975, 0.660151], [2.926885, 3.992665, 1.840105], [1.469718, 1.800561, 3.172462], [1.477099, 4.428628, 4.319847], [0.01129, 3.022412, 14.546086], [1.47341, 0.827119, 13.157707], [1.473659, 3.463244, 12.030157], [0.011735, 1.30256, 10.686227], [2.942421, 3.929738, 9.502484], [1.466028, 1.747349, 8.184921], [1.492559, 4.383689, 7.061892], [2.939749, 2.231374, 5.695945], [2.92204, 5.646921, 15.906308], [2.924534, 8.274788, 17.056417], [1.46447, 6.085784, 18.378431], [1.467893, 8.711843, 19.567803], [4.3846, 6.204395, 0.659898], [4.385993, 8.834406, 1.848457], [2.933752, 6.633855, 3.167273], [2.932657, 9.265616, 4.320168], [1.468436, 7.86136, 14.539254], [2.931787, 5.660885, 13.158014], [2.927655, 8.296119, 12.028188], [1.471126, 6.12743, 10.679325], [4.384897, 8.752122, 9.535141], [2.942122, 6.560843, 8.175846], [2.934171, 9.220077, 7.065887], [4.385701, 6.992412, 5.68883], [4.380255, 0.809229, 15.903927], [4.381988, 3.438157, 17.053712], [2.924047, 1.249016, 18.380238], [2.925419, 3.876079, 19.562508], [5.843205, 1.36929, 0.660696], [5.845058, 3.992858, 1.840977], [4.385917, 1.809472, 3.169471], [4.389503, 4.429134, 4.349437], [2.9269, 3.026118, 14.53914], [4.388262, 0.825211, 13.155197], [4.387775, 3.458466, 12.022074], [2.929595, 1.297852, 10.67729], [5.828163, 3.928854, 9.503918], [4.384557, 1.781982, 8.175407], [4.382923, 4.386585, 7.057647], [5.831977, 2.230765, 5.695838], [5.838649, 5.646959, 15.907367], [5.839866, 8.275427, 17.055266], [4.382583, 6.084366, 18.379872], [4.382785, 8.711575, 19.566973], [7.300878, 6.206251, 0.662338], [7.301731, 8.83069, 1.849323], [5.841186, 6.633349, 3.168056], [5.842169, 9.2656, 4.320608], [4.384588, 7.862011, 14.538178], [5.847342, 5.662292, 13.159369], [5.846246, 8.297233, 12.026895], [4.387203, 6.124513, 10.688974], [7.300917, 8.75969, 9.536784], [5.825708, 6.561557, 8.176067], [5.832392, 9.220241, 7.065756], [7.301138, 7.038511, 5.683895], [7.29646, 0.809135, 15.907556], [7.297151, 3.438774, 17.052383], [5.839213, 1.246629, 18.379582], [5.844288, 3.874739, 19.562483], [0.01002, 1.370313, 0.659775], [0.011786, 3.997586, 1.850765], [7.302989, 1.799991, 3.171415], [7.30289, 4.427485, 4.32002], [5.842068, 3.024885, 14.538571], [7.304368, 0.827091, 13.159044], [7.301369, 3.463426, 12.031956], [5.844, 1.296716, 10.678193], [0.011113, 3.922368, 9.535846], [7.302458, 1.747713, 8.18516], [7.271742, 4.384, 7.062203], [0.011186, 2.203348, 5.68095], [0.004599, 5.647922, 15.905487], [0.007492, 8.276404, 17.055937], [7.298626, 6.08653, 18.381016], [7.299549, 8.711971, 19.567707], [1.468875, 6.206603, 0.662248], [1.46925, 8.831307, 1.849385], [0.012524, 6.636524, 3.172776], [0.013045, 9.262104, 4.32335], [7.30122, 7.861355, 14.538489], [0.01567, 5.661858, 13.157903], [0.012901, 8.299188, 12.028267], [7.301954, 6.126087, 10.680807], [1.470505, 8.760719, 9.536174], [0.009428, 6.578247, 8.188971], [0.008627, 9.217722, 7.068456], [1.470995, 7.038525, 5.683388]]}}, {"cell": "clean Σ5(100) twist boundary", "k_mesh": [4, 4, 2], "energy_eV": -1316346.947718376, "stress_GPa": [[1.8846, -0.038, -0.0541], [-0.038, 1.7833, 0.018], [-0.0541, 0.018, 0.1908]], "total_site_moment_bohr_magnetons": 0.0, "start_made_by": "relaxation in the learned potential PET-OMat", "start_angstrom": {"symbols": ["Au", "Au", "Au", "Au", "Au", "Au", "Au", "Au", "Au", "Au", "Au", "Au", "Au", "Au", "Au", "Au", "Au", "Au", "Au", "Au", "Au", "Au", "Au", "Au", "Au", "Au", "Au", "Au", "Au", "Au", "Au", "Au", "Au", "Au", "Au", "Au", "Au", "Au", "Au", "Au", "Au", "Au", "Au", "Au", "Au", "Au", "Au", "Au", "Au", "Au", "Au", "Au", "Au", "Au", "Au", "Au", "Au", "Au", "Au", "Au", "Au", "Au", "Au", "Au", "Au", "Au", "Au", "Au", "Au", "Au", "Au", "Au", "Au", "Au", "Au", "Au", "Au", "Au", "Au", "Au", "Au", "Au", "Au", "Au", "Au", "Au", "Au", "Au", "Au", "Au", "Au", "Au", "Au", "Au", "Au", "Au", "Au", "Au", "Au", "Au"], "cell": [[8.748961, -2.91632, 0.0], [2.91632, 8.748961, 0.0], [1.749792, -0.583264, 21.268301]], "positions": [[10.52832, 2.248546, 17.20622], [4.685574, 2.324675, 16.860195], [4.673985, 5.31329, 17.206249], [7.675675, 2.337467, 17.205697], [10.43812, -0.601266, 17.205359], [11.928068, 3.802462, 19.191777], [6.127068, 3.735578, 19.197805], [9.05504, 0.870618, 19.289798], [3.24663, 0.924336, 19.188972], [3.276237, 3.7679, 19.193999], [0.018773, 0.001207, 0.010574], [10.527249, -0.582976, 21.277035], [10.520151, 2.338549, 21.267928], [2.93247, 2.913242, 0.02152], [2.925372, 5.834768, 0.012413], [1.524553, 1.449329, 2.097671], [10.176384, 1.483891, 2.09545], [10.205991, 4.327455, 2.100476], [4.397581, 4.381173, 1.99965], [7.325553, 1.516214, 2.091643], [2.9243, 3.003246, 4.083229], [3.014501, 5.853057, 4.08409], [5.776946, 2.914324, 4.083752], [8.778636, -0.061499, 4.0832], [8.767047, 2.927117, 4.429254], [2.695462, 1.97962, 14.71824], [10.855504, 3.252784, 14.71735], [4.333188, 4.31359, 14.71738], [6.668658, 2.67314, 14.717902], [9.053063, 0.868845, 15.063404], [4.685056, 2.32728, 12.633801], [4.145741, 6.396571, 12.731822], [9.364015, -1.114792, 12.734627], [8.74641, 2.862464, 12.725794], [11.046468, 1.177823, 12.729601], [9.642631, -3.206745, 10.644724], [9.058894, 0.871101, 10.633778], [2.635133, 2.047729, 10.646564], [10.817488, 3.204062, 10.642885], [4.393726, 4.380691, 10.655671], [8.767564, 2.924512, 8.655648], [2.406153, 4.073968, 8.559848], [4.706211, 2.389328, 8.563655], [4.088606, 6.366584, 8.554822], [9.30688, -1.14478, 8.557627], [10.757159, 3.272172, 6.571209], [4.399557, 4.382946, 6.226045], [6.783963, 2.578652, 6.571547], [9.119432, 0.938202, 6.572069], [2.597117, 1.999008, 6.572098], [4.695679, -0.667775, 17.20622], [10.518215, 5.240995, 16.860195], [7.590305, -0.519351, 17.206249], [1.843034, -0.578853, 17.205697], [7.521799, 5.231375, 17.205359], [6.095427, 0.886142, 19.191777], [9.043388, -2.097063, 19.197805], [6.138719, 6.703259, 19.289798], [9.079271, 3.840657, 19.188972], [9.108878, 6.684221, 19.193999], [5.851414, 2.917528, 0.010574], [7.610928, 5.249665, 21.277035], [4.68751, -0.577771, 21.267928], [8.765111, 5.829563, 0.02152], [5.841692, 0.002127, 0.012413], [7.357194, 4.36565, 2.097671], [4.343743, -1.432429, 2.09545], [4.37335, 1.411135, 2.100476], [7.313901, -1.451468, 1.99965], [4.409232, 7.348855, 2.091643], [8.756941, 5.919566, 4.083229], [5.930821, 0.020416, 4.08409], [11.609587, 5.830644, 4.083752], [5.862316, 5.771142, 4.0832], [2.934406, 0.010796, 4.429254], [8.528103, 4.89594, 14.71824], [5.022863, 0.336463, 14.71735], [7.249509, -1.519051, 14.71738], [9.584978, -3.159501, 14.717902], [6.136743, 6.701486, 15.063404], [10.517697, 5.2436, 12.633801], [7.062061, 0.56393, 12.731822], [6.447695, 4.717849, 12.734627], [2.913769, -0.053857, 12.725794], [5.213827, -1.738497, 12.729601], [6.72631, 2.625896, 10.644724], [6.142574, 6.703742, 10.633778], [8.467774, 4.96405, 10.646564], [4.984847, 0.287742, 10.642885], [7.310047, -1.45195, 10.655671], [2.934923, 0.008191, 8.655648], [5.322473, -1.758673, 8.559848], [10.538852, 5.305648, 8.563655], [7.004926, 0.533943, 8.554822], [6.39056, 4.687861, 8.557627], [4.924518, 0.355851, 6.571209], [7.315878, -1.449695, 6.226045], [3.867642, 8.411293, 6.571547], [6.203112, 6.770843, 6.572069], [8.429758, 4.915328, 6.572098]]}, "relaxed_by_dft_angstrom": {"symbols": ["Au", "Au", "Au", "Au", "Au", "Au", "Au", "Au", "Au", "Au", "Au", "Au", "Au", "Au", "Au", "Au", "Au", "Au", "Au", "Au", "Au", "Au", "Au", "Au", "Au", "Au", "Au", "Au", "Au", "Au", "Au", "Au", "Au", "Au", "Au", "Au", "Au", "Au", "Au", "Au", "Au", "Au", "Au", "Au", "Au", "Au", "Au", "Au", "Au", "Au", "Au", "Au", "Au", "Au", "Au", "Au", "Au", "Au", "Au", "Au", "Au", "Au", "Au", "Au", "Au", "Au", "Au", "Au", "Au", "Au", "Au", "Au", "Au", "Au", "Au", "Au", "Au", "Au", "Au", "Au", "Au", "Au", "Au", "Au", "Au", "Au", "Au", "Au", "Au", "Au", "Au", "Au", "Au", "Au", "Au", "Au", "Au", "Au", "Au", "Au"], "cell": [[8.748961, -2.91632, 0.0], [2.91632, 8.748961, 0.0], [1.749792, -0.583264, 21.268301]], "positions": [[10.526207, 2.264002, 17.208182], [4.684093, 2.327112, 16.847706], [4.674184, 5.304876, 17.207951], [7.659124, 2.337966, 17.210229], [10.451172, -0.59909, 17.207412], [11.932421, 3.810074, 19.191038], [6.125629, 3.748337, 19.205041], [9.05925, 0.8701, 19.289341], [3.245659, 0.915497, 19.188831], [3.271506, 3.769402, 19.191925], [0.018774, 0.001207, 0.010574], [10.532606, -0.584734, 21.27878], [10.524332, 2.340078, 21.271041], [2.928289, 2.911713, 0.018408], [2.920015, 5.836526, 0.010669], [1.5202, 1.441717, 2.098411], [10.181115, 1.48239, 2.097524], [10.206961, 4.336295, 2.100617], [4.393371, 4.381691, 2.000107], [7.326992, 1.503454, 2.084407], [2.926414, 2.98779, 4.081267], [3.001449, 5.850881, 4.082037], [5.793497, 2.913825, 4.07922], [8.778437, -0.053084, 4.081498], [8.768527, 2.92468, 4.441743], [2.686326, 1.989192, 14.716188], [10.850295, 3.246172, 14.715649], [4.344153, 4.324686, 14.715418], [6.682198, 2.663608, 14.71337], [9.05571, 0.869907, 15.075893], [4.681378, 2.329391, 12.634258], [4.146825, 6.405272, 12.732562], [9.359488, -1.122446, 12.734768], [8.755216, 2.871808, 12.718558], [11.051153, 1.176186, 12.731675], [9.642631, -3.206745, 10.644724], [9.061322, 0.867369, 10.63689], [2.629792, 2.049537, 10.64482], [10.822828, 3.202255, 10.644629], [4.391299, 4.384423, 10.652558], [8.771243, 2.922401, 8.655191], [2.401467, 4.075605, 8.557774], [4.697404, 2.379983, 8.570891], [4.093133, 6.374237, 8.554681], [9.305796, -1.153481, 8.556887], [10.766295, 3.262599, 6.573261], [4.396911, 4.381885, 6.213555], [6.770423, 2.588183, 6.576078], [9.108468, 0.927105, 6.574031], [2.602325, 2.005619, 6.5738], [4.693566, -0.652319, 17.208182], [10.516734, 5.243432, 16.847706], [7.590505, -0.527765, 17.207951], [1.826484, -0.578354, 17.210229], [7.534852, 5.233551, 17.207412], [6.09978, 0.893754, 19.191038], [9.041949, -2.084303, 19.205041], [6.142929, 6.702741, 19.289341], [9.0783, 3.831817, 19.188831], [9.104147, 6.685722, 19.191925], [5.851414, 2.917528, 0.010574], [7.616285, 5.247906, 21.27878], [4.691691, -0.576242, 21.271041], [8.760929, 5.828033, 0.018408], [5.836336, 0.003885, 0.010669], [7.352841, 4.358038, 2.098411], [4.348474, -1.433931, 2.097524], [4.374321, 1.419974, 2.100617], [7.309692, -1.450949, 2.000107], [4.410671, 7.336095, 2.084407], [8.759055, 5.90411, 4.081267], [5.917769, 0.018241, 4.082037], [11.626137, 5.830146, 4.07922], [5.862116, 5.779556, 4.081498], [2.935887, 0.008359, 4.441743], [8.518966, 4.905513, 14.716188], [5.017655, 0.329852, 14.715649], [7.260473, -1.507954, 14.715418], [9.598518, -3.169032, 14.71337], [6.139389, 6.702547, 15.075893], [10.514018, 5.245711, 12.634258], [7.063145, 0.572632, 12.732562], [6.443167, 4.710195, 12.734768], [2.922576, -0.044512, 12.718558], [5.218513, -1.740134, 12.731675], [6.72631, 2.625896, 10.644724], [6.145001, 6.700009, 10.63689], [8.462433, 4.965857, 10.64482], [4.990188, 0.285934, 10.644629], [7.307619, -1.448218, 10.652558], [2.938603, 0.00608, 8.655191], [5.317788, -1.757035, 8.557774], [10.530045, 5.296304, 8.570891], [7.009453, 0.541597, 8.554681], [6.389475, 4.67916, 8.556887], [4.933654, 0.346279, 6.573261], [7.313232, -1.450756, 6.213555], [3.854103, 8.420824, 6.576078], [6.192147, 6.759746, 6.574031], [8.434966, 4.92194, 6.5738]]}}, {"cell": "Σ5(100) twist boundary with one Cr", "site": "in place of one Au, 0.0 Å from site 3, 12 neighbours at 2.83–3.07 Å and the next at 4.06, +3.8 µB", "energy_from_the_grain_eV": -0.031, "dft_version": "0.2.0", "k_mesh": [4, 4, 2], "energy_eV": -1306566.4700663246, "stress_GPa": [[2.0119, -0.0257, -0.0281], [-0.0257, 1.9339, -0.0184], [-0.0281, -0.0184, 0.3722]], "total_site_moment_bohr_magnetons": 3.94, "start_made_by": "relaxation in the learned potential PET-OMat", "start_angstrom": {"symbols": ["Au", "Au", "Au", "Au", "Au", "Au", "Au", "Au", "Au", "Au", "Au", "Au", "Au", "Au", "Au", "Au", "Au", "Au", "Au", "Au", "Au", "Au", "Au", "Au", "Au", "Au", "Au", "Au", "Au", "Au", "Au", "Au", "Au", "Au", "Au", "Au", "Au", "Au", "Au", "Au", "Au", "Au", "Au", "Au", "Au", "Au", "Au", "Au", "Au", "Au", "Au", "Au", "Au", "Au", "Au", "Au", "Au", "Au", "Au", "Au", "Au", "Au", "Au", "Au", "Au", "Au", "Au", "Au", "Au", "Cr", "Au", "Au", "Au", "Au", "Au", "Au", "Au", "Au", "Au", "Au", "Au", "Au", "Au", "Au", "Au", "Au", "Au", "Au", "Au", "Au", "Au", "Au", "Au", "Au", "Au", "Au", "Au", "Au", "Au", "Au"], "cell": [[8.748961, -2.91632, 0.0], [2.91632, 8.748961, 0.0], [1.749792, -0.583264, 21.268301]], "positions": [[10.546586, 2.256435, 17.215812], [4.685612, 2.328845, 16.856545], [4.690135, 5.296172, 17.226248], [7.673238, 2.343439, 17.216583], [10.456164, -0.607741, 17.221719], [11.944541, 3.805666, 19.209588], [6.141582, 3.743735, 19.220548], [9.071932, 0.869235, 19.300062], [3.25545, 0.907431, 19.203663], [3.284748, 3.764232, 19.209397], [0.049294, -0.020726, 0.053314], [10.552277, -0.596102, 21.290246], [10.541895, 2.335216, 21.280463], [2.94122, 2.901439, 0.031203], [2.954024, 5.842636, 0.036923], [1.550262, 1.376742, 2.107328], [10.182499, 1.462063, 2.104719], [10.250487, 4.327812, 2.092622], [4.402045, 4.397068, 2.010324], [7.344244, 1.493256, 2.094981], [2.942736, 2.966907, 4.069972], [3.012996, 5.8439, 4.061559], [5.799785, 2.917295, 4.080691], [8.806297, -0.083248, 4.09081], [8.762959, 2.93076, 4.440805], [2.681934, 2.003616, 14.722697], [10.837968, 3.260142, 14.725031], [4.337187, 4.339442, 14.725728], [6.67758, 2.673253, 14.723961], [9.05554, 0.875642, 15.087286], [4.67522, 2.342184, 12.64043], [4.136835, 6.419092, 12.740186], [9.351847, -1.109947, 12.740458], [8.746099, 2.884723, 12.720423], [11.043973, 1.190827, 12.739119], [9.631954, -3.189692, 10.646872], [9.05326, 0.88212, 10.639394], [2.620117, 2.066416, 10.647129], [10.812162, 3.218085, 10.647159], [4.379417, 4.398362, 10.6541], [8.762586, 2.936428, 8.652935], [2.390012, 4.093874, 8.550573], [4.678852, 2.392202, 8.569704], [4.074936, 6.390686, 8.553988], [9.292552, -1.131431, 8.558656], [10.755818, 3.284221, 6.55777], [4.38506, 4.389123, 6.206849], [6.752101, 2.602836, 6.584083], [9.089848, 0.949216, 6.569412], [2.577661, 2.016036, 6.564325], [4.698957, -0.64814, 17.218372], [10.516177, 5.247455, 16.858102], [7.597127, -0.52385, 17.217958], [1.82406, -0.585131, 17.223934], [7.549343, 5.236262, 17.221721], [6.111001, 0.892325, 19.202922], [9.055963, -2.088179, 19.225163], [6.155368, 6.701064, 19.293612], [9.092623, 3.828756, 19.201051], [9.117304, 6.685897, 19.202857], [5.867348, 2.920404, 0.020465], [7.624831, 5.256835, 21.312017], [4.691409, -0.602746, 21.300135], [8.771968, 5.826135, 0.032804], [5.849044, -0.004088, 0.015628], [7.380614, 4.344725, 2.113616], [4.328617, -1.431785, 2.115967], [4.409266, 1.42103, 2.093283], [7.321649, -1.444268, 2.007843], [4.421374, 7.291348, 2.0768], [8.795426, 5.896256, 4.073252], [5.932471, 0.01085, 4.09124], [11.676188, 5.786598, 4.041092], [5.858262, 5.80135, 4.06065], [2.911731, -0.027441, 4.400256], [8.508745, 4.918516, 14.71817], [5.009861, 0.338629, 14.722836], [7.25305, -1.496244, 14.723141], [9.594367, -3.155609, 14.726367], [6.135036, 6.710236, 15.088376], [10.507528, 5.259869, 12.639862], [7.055067, 0.586183, 12.736414], [6.433119, 4.722364, 12.738474], [2.914272, -0.031528, 12.724272], [5.211586, -1.727553, 12.73406], [6.715621, 2.642067, 10.644663], [6.130907, 6.715616, 10.640535], [8.451934, 4.981584, 10.64342], [4.977951, 0.299172, 10.646184], [7.29614, -1.433087, 10.652108], [2.924906, 0.021883, 8.653039], [5.299978, -1.73964, 8.552261], [10.512161, 5.312555, 8.569444], [6.992244, 0.557697, 8.556107], [6.374519, 4.696505, 8.558827], [4.907339, 0.360801, 6.561926], [7.306551, -1.445458, 6.21328], [3.83075, 8.445431, 6.580056], [6.16461, 6.770936, 6.570494], [8.410431, 4.939274, 6.568911]]}, "relaxed_by_dft_angstrom": {"symbols": ["Au", "Au", "Au", "Au", "Au", "Au", "Au", "Au", "Au", "Au", "Au", "Au", "Au", "Au", "Au", "Au", "Au", "Au", "Au", "Au", "Au", "Au", "Au", "Au", "Au", "Au", "Au", "Au", "Au", "Au", "Au", "Au", "Au", "Au", "Au", "Au", "Au", "Au", "Au", "Au", "Au", "Au", "Au", "Au", "Au", "Au", "Au", "Au", "Au", "Au", "Au", "Au", "Au", "Au", "Au", "Au", "Au", "Au", "Au", "Au", "Au", "Au", "Au", "Au", "Au", "Au", "Au", "Au", "Au", "Cr", "Au", "Au", "Au", "Au", "Au", "Au", "Au", "Au", "Au", "Au", "Au", "Au", "Au", "Au", "Au", "Au", "Au", "Au", "Au", "Au", "Au", "Au", "Au", "Au", "Au", "Au", "Au", "Au", "Au", "Au"], "cell": [[8.748961, -2.91632, 0.0], [2.91632, 8.748961, 0.0], [1.749792, -0.583264, 21.268301]], "positions": [[10.54668, 2.259006, 17.211559], [4.688085, 2.33064, 16.851283], [4.689263, 5.301034, 17.222453], [7.673266, 2.343695, 17.213797], [10.455577, -0.604197, 17.215357], [11.948971, 3.804851, 19.208221], [6.140986, 3.743559, 19.217646], [9.068956, 0.870432, 19.296288], [3.256924, 0.908522, 19.202144], [3.284457, 3.762164, 19.200692], [0.052175, -0.018556, 0.046269], [10.549167, -0.592934, 21.283629], [10.538835, 2.336572, 21.276921], [2.941069, 2.90146, 0.030987], [2.950614, 5.841166, 0.036253], [1.543187, 1.38843, 2.107403], [10.182825, 1.47125, 2.099308], [10.246275, 4.332865, 2.092096], [4.40094, 4.393159, 2.00867], [7.341856, 1.495474, 2.095887], [2.937381, 2.971051, 4.071239], [3.006189, 5.837918, 4.066374], [5.793086, 2.907654, 4.079034], [8.80395, -0.080853, 4.090742], [8.76296, 2.925525, 4.442962], [2.683012, 2.004341, 14.718021], [10.839948, 3.259579, 14.720208], [4.338506, 4.340103, 14.723805], [6.678117, 2.672964, 14.721433], [9.054684, 0.877692, 15.084318], [4.674337, 2.343865, 12.638412], [4.135968, 6.419053, 12.738457], [9.350757, -1.108837, 12.73772], [8.744914, 2.883844, 12.721699], [11.043581, 1.190636, 12.735711], [9.630872, -3.19049, 10.645928], [9.050374, 0.882585, 10.638656], [2.617961, 2.065253, 10.646573], [10.808984, 3.219497, 10.646726], [4.377186, 4.399438, 10.65523], [8.758828, 2.937778, 8.654466], [2.388234, 4.095834, 8.555864], [4.68146, 2.394566, 8.571258], [4.076995, 6.390763, 8.556076], [9.291181, -1.132909, 8.55825], [10.758109, 3.286962, 6.56315], [4.386414, 4.389733, 6.207727], [6.755064, 2.602132, 6.581639], [9.096409, 0.947797, 6.571895], [2.586776, 2.019992, 6.570598], [4.703561, -0.647427, 17.21723], [10.522148, 5.248649, 16.851873], [7.596561, -0.523927, 17.215995], [1.830003, -0.580334, 17.219868], [7.548609, 5.2357, 17.220545], [6.111826, 0.891915, 19.202661], [9.052553, -2.087842, 19.214602], [6.156119, 6.701669, 19.297809], [9.096813, 3.82912, 19.194405], [9.113277, 6.685856, 19.206373], [5.862655, 2.916887, 0.021752], [7.620526, 5.252572, 21.306847], [4.692479, -0.602852, 21.3063], [8.775179, 5.82562, 0.028292], [5.849105, -0.005913, 0.019622], [7.370007, 4.348399, 2.108965], [4.333568, -1.446445, 2.113449], [4.397895, 1.403812, 2.102558], [7.331544, -1.450899, 2.005839], [4.422497, 7.298462, 2.093583], [8.789004, 5.894236, 4.075102], [5.937434, 0.004202, 4.091584], [11.665265, 5.788942, 4.056531], [5.855516, 5.790117, 4.070179], [2.922838, -0.021046, 4.410621], [8.513311, 4.917592, 14.719661], [5.010075, 0.339173, 14.720742], [7.256118, -1.494668, 14.71988], [9.597681, -3.155304, 14.722755], [6.139843, 6.710711, 15.089575], [10.507456, 5.260601, 12.638085], [7.052144, 0.585216, 12.732999], [6.432642, 4.723272, 12.740905], [2.913404, -0.030984, 12.723223], [5.20947, -1.728525, 12.736325], [6.713603, 2.641813, 10.646609], [6.130065, 6.715184, 10.642688], [8.449707, 4.979894, 10.647777], [4.975826, 0.299731, 10.647005], [7.293637, -1.434371, 10.653675], [2.926288, 0.022384, 8.655308], [5.299717, -1.740976, 8.558027], [10.512686, 5.313868, 8.569575], [6.993437, 0.557531, 8.557277], [6.373508, 4.695992, 8.560688], [4.91416, 0.36294, 6.565896], [7.306709, -1.44399, 6.219701], [3.842145, 8.444036, 6.582051], [6.174675, 6.77293, 6.572702], [8.412689, 4.936208, 6.571614]]}}, {"cell": "Σ5(100) twist boundary with one Cr", "site": "in place of one Au, 0.0 Å from site 5, 12 neighbours at 2.85–2.93 Å and the next at 4.10, +3.8 µB", "energy_from_the_grain_eV": 0.037, "dft_version": "0.2.0", "k_mesh": [4, 4, 2], "energy_eV": -1306566.4017181906, "stress_GPa": [[2.0246, -0.0357, -0.0506], [-0.0357, 1.9212, 0.0078], [-0.0506, 0.0078, 0.3286]], "total_site_moment_bohr_magnetons": 4.0, "start_made_by": "relaxation in the learned potential PET-OMat", "start_angstrom": {"symbols": ["Au", "Au", "Au", "Au", "Au", "Au", "Au", "Au", "Au", "Au", "Au", "Au", "Au", "Au", "Au", "Au", "Au", "Au", "Au", "Au", "Au", "Au", "Au", "Au", "Au", "Au", "Au", "Au", "Au", "Au", "Au", "Au", "Au", "Au", "Au", "Au", "Au", "Au", "Au", "Au", "Au", "Au", "Au", "Au", "Au", "Au", "Au", "Au", "Au", "Au", "Au", "Au", "Au", "Au", "Au", "Au", "Au", "Au", "Au", "Au", "Au", "Au", "Au", "Au", "Au", "Au", "Au", "Au", "Au", "Au", "Au", "Au", "Au", "Au", "Au", "Au", "Au", "Au", "Au", "Au", "Cr", "Au", "Au", "Au", "Au", "Au", "Au", "Au", "Au", "Au", "Au", "Au", "Au", "Au", "Au", "Au", "Au", "Au", "Au", "Au"], "cell": [[8.748961, -2.91632, 0.0], [2.91632, 8.748961, 0.0], [1.749792, -0.583264, 21.268301]], "positions": [[10.538182, 2.261974, 17.201751], [4.684711, 2.328968, 16.834966], [4.687168, 5.298785, 17.208605], [7.663325, 2.330607, 17.20659], [10.460154, -0.599201, 17.207442], [11.941587, 3.804897, 19.18908], [6.135327, 3.742128, 19.206278], [9.067108, 0.868996, 19.291491], [3.253221, 0.912011, 19.188019], [3.28128, 3.76599, 19.191921], [0.023488, -0.002515, 0.015002], [10.538217, -0.587726, 21.279131], [10.530776, 2.33815, 21.27523], [2.933885, 2.907335, 0.022493], [2.927234, 5.831269, 0.012063], [1.520828, 1.43844, 2.103518], [10.182372, 1.478535, 2.101923], [10.210691, 4.334017, 2.103951], [4.39697, 4.377496, 2.007029], [7.32879, 1.49918, 2.089315], [2.924119, 2.982539, 4.087742], [2.998337, 5.847306, 4.088121], [5.79217, 2.905573, 4.088271], [8.777135, -0.052501, 4.092098], [8.766833, 2.925838, 4.454197], [2.673644, 2.002008, 14.705975], [10.829172, 3.267868, 14.696032], [4.335781, 4.346542, 14.707719], [6.686358, 2.676048, 14.710194], [9.055015, 0.875118, 15.074536], [4.6799, 2.341119, 12.63527], [4.102976, 6.446872, 12.727514], [9.328969, -1.149888, 12.729162], [8.775001, 2.921644, 12.710527], [11.03753, 1.167229, 12.734817], [9.615304, -3.198538, 10.680121], [9.057015, 0.877462, 10.645602], [2.624336, 2.054888, 10.652296], [10.812674, 3.243434, 10.681524], [4.379125, 4.40202, 10.660822], [8.77469, 2.934617, 8.671082], [2.398217, 4.085961, 8.568413], [4.695328, 2.39027, 8.583002], [4.088323, 6.388872, 8.573486], [9.30609, -1.144959, 8.573856], [10.767972, 3.263087, 6.583577], [4.388407, 4.384303, 6.221269], [6.768078, 2.609339, 6.590481], [9.101758, 0.932495, 6.586249], [2.601074, 2.00937, 6.585197], [4.701168, -0.653506, 17.204156], [10.51694, 5.24382, 16.854386], [7.599448, -0.53393, 17.209062], [1.831371, -0.580462, 17.205712], [7.542642, 5.228564, 17.20698], [6.105578, 0.888489, 19.191291], [9.051092, -2.088353, 19.204252], [6.150706, 6.700621, 19.292875], [9.086711, 3.825014, 19.185643], [9.110006, 6.681314, 19.191314], [5.857051, 2.913068, 0.012094], [7.623961, 5.241894, 21.283103], [4.696248, -0.580391, 21.274422], [8.766332, 5.8236, 0.018706], [5.840977, -0.00152, 0.012725], [7.355211, 4.352739, 2.107072], [4.348992, -1.440182, 2.102655], [4.37635, 1.416119, 2.104743], [7.312348, -1.453789, 2.005301], [4.413553, 7.331102, 2.091807], [8.760779, 5.898092, 4.088421], [5.915019, 0.010623, 4.086437], [11.627224, 5.828758, 4.086896], [5.862395, 5.773674, 4.094881], [2.936104, 0.005543, 4.450618], [8.52039, 4.931534, 14.693737], [5.010667, 0.332377, 14.709132], [7.264703, -1.504784, 14.697444], [9.582965, -3.167991, 14.697837], [6.136444, 6.709105, 15.075684], [10.505543, 5.258773, 12.661315], [7.068709, 0.606813, 12.738282], [6.415965, 4.730194, 12.738681], [2.940218, -0.04151, 12.723512], [5.252905, -1.752731, 12.722753], [6.726727, 2.644372, 10.650332], [6.143051, 6.71053, 10.64669], [8.490361, 4.981627, 10.67889], [4.994238, 0.293451, 10.650879], [7.310025, -1.462398, 10.685417], [2.939149, 0.013382, 8.665329], [5.317656, -1.747243, 8.574488], [10.532115, 5.309401, 8.566702], [7.009516, 0.552057, 8.564508], [6.38738, 4.692608, 8.571765], [4.93978, 0.357451, 6.580507], [7.311844, -1.445366, 6.223436], [3.856243, 8.426912, 6.585997], [6.192437, 6.765985, 6.585636], [8.436442, 4.931064, 6.588892]]}, "relaxed_by_dft_angstrom": {"symbols": ["Au", "Au", "Au", "Au", "Au", "Au", "Au", "Au", "Au", "Au", "Au", "Au", "Au", "Au", "Au", "Au", "Au", "Au", "Au", "Au", "Au", "Au", "Au", "Au", "Au", "Au", "Au", "Au", "Au", "Au", "Au", "Au", "Au", "Au", "Au", "Au", "Au", "Au", "Au", "Au", "Au", "Au", "Au", "Au", "Au", "Au", "Au", "Au", "Au", "Au", "Au", "Au", "Au", "Au", "Au", "Au", "Au", "Au", "Au", "Au", "Au", "Au", "Au", "Au", "Au", "Au", "Au", "Au", "Au", "Au", "Au", "Au", "Au", "Au", "Au", "Au", "Au", "Au", "Au", "Au", "Cr", "Au", "Au", "Au", "Au", "Au", "Au", "Au", "Au", "Au", "Au", "Au", "Au", "Au", "Au", "Au", "Au", "Au", "Au", "Au"], "cell": [[8.748961, -2.91632, 0.0], [2.91632, 8.748961, 0.0], [1.749792, -0.583264, 21.268301]], "positions": [[10.532013, 2.265043, 17.207923], [4.687467, 2.329878, 16.834126], [4.682684, 5.298699, 17.211344], [7.659578, 2.335971, 17.210294], [10.461055, -0.599675, 17.209309], [11.938432, 3.804267, 19.192625], [6.132069, 3.742724, 19.207912], [9.064184, 0.86926, 19.293782], [3.250621, 0.91464, 19.191599], [3.277548, 3.767448, 19.196037], [0.021683, -0.002929, 0.015181], [10.535183, -0.587912, 21.280963], [10.527362, 2.337847, 21.275843], [2.933185, 2.908245, 0.023437], [2.927093, 5.832315, 0.014865], [1.520963, 1.438197, 2.103121], [10.18378, 1.477836, 2.100373], [10.21015, 4.331125, 2.102972], [4.398177, 4.377625, 2.006703], [7.331119, 1.499306, 2.091554], [2.927307, 2.982801, 4.084458], [2.999777, 5.846766, 4.087653], [5.793762, 2.904802, 4.085886], [8.782945, -0.055863, 4.091788], [8.768189, 2.923164, 4.453888], [2.676605, 2.010315, 14.705764], [10.848361, 3.264533, 14.703226], [4.348219, 4.345635, 14.706972], [6.688314, 2.666832, 14.708009], [9.05552, 0.876897, 15.081837], [4.679719, 2.341044, 12.633296], [4.115644, 6.440355, 12.725824], [9.333181, -1.134283, 12.731716], [8.77318, 2.906813, 12.715412], [11.045665, 1.18202, 12.730764], [9.615637, -3.197209, 10.675313], [9.057782, 0.879379, 10.643098], [2.622519, 2.057265, 10.650629], [10.812898, 3.243769, 10.675657], [4.382213, 4.400379, 10.657351], [8.771813, 2.936894, 8.669054], [2.399055, 4.08406, 8.562859], [4.695039, 2.38951, 8.578072], [4.086398, 6.38598, 8.570144], [9.306227, -1.1445, 8.570733], [10.764471, 3.268049, 6.581264], [4.390102, 4.382873, 6.215963], [6.769654, 2.605516, 6.586832], [9.103447, 0.932444, 6.585292], [2.600318, 2.005968, 6.579567], [4.700933, -0.648169, 17.206255], [10.51813, 5.246707, 16.846425], [7.600126, -0.530364, 17.214155], [1.829726, -0.58146, 17.211343], [7.541452, 5.234263, 17.210969], [6.102643, 0.889434, 19.195565], [9.04811, -2.089114, 19.204458], [6.148273, 6.702001, 19.293832], [9.083537, 3.829189, 19.188532], [9.107163, 6.684607, 19.194352], [5.855022, 2.911963, 0.01448], [7.621045, 5.242948, 21.282789], [4.693524, -0.580124, 21.276415], [8.765853, 5.824239, 0.018964], [5.841143, -0.00229, 0.015142], [7.354651, 4.35323, 2.103774], [4.351439, -1.441306, 2.100717], [4.376601, 1.413131, 2.104918], [7.314546, -1.455434, 2.005175], [4.414716, 7.332138, 2.09397], [8.761759, 5.896381, 4.085513], [5.920797, 0.009565, 4.084985], [11.626463, 5.825404, 4.086462], [5.864809, 5.773219, 4.092479], [2.939147, 0.003905, 4.448547], [8.522802, 4.91288, 14.702059], [5.003694, 0.331694, 14.706817], [7.251935, -1.503604, 14.705433], [9.587787, -3.153291, 14.704069], [6.137332, 6.70987, 15.082043], [10.512128, 5.261002, 12.667317], [7.061044, 0.589582, 12.73306], [6.432249, 4.724626, 12.735749], [2.924266, -0.036832, 12.720672], [5.240774, -1.751422, 12.726588], [6.727206, 2.641815, 10.650666], [6.143031, 6.710294, 10.644011], [8.490659, 4.980642, 10.678198], [4.99003, 0.292952, 10.650098], [7.310314, -1.462275, 10.681783], [2.938158, 0.014157, 8.662585], [5.316036, -1.745667, 8.573808], [10.529953, 5.310805, 8.569355], [7.009212, 0.553341, 8.564348], [6.384165, 4.691653, 8.567879], [4.941648, 0.357619, 6.577609], [7.313983, -1.448141, 6.22183], [3.85716, 8.424202, 6.584133], [6.19306, 6.766573, 6.583635], [8.431784, 4.933131, 6.586108]]}}, {"cell": "Σ5(100) twist boundary with one Cr", "site": "in place of one Au, 0.0 Å from site 1, with like sites only 2.70 Å apart, 10 neighbours at 2.65–2.95 Å and the next at 3.65, +3.7 µB", "energy_from_the_grain_eV": 0.157, "dft_version": "0.2.0", "k_mesh": [4, 4, 2], "energy_eV": -1306566.2820521642, "stress_GPa": [[1.9647, -0.0436, 0.0075], [-0.0436, 1.9024, 0.0282], [0.0075, 0.0282, 0.375]], "total_site_moment_bohr_magnetons": 3.86, "start_made_by": "relaxation in the learned potential PET-OMat", "start_angstrom": {"symbols": ["Au", "Au", "Au", "Au", "Au", "Au", "Au", "Au", "Au", "Au", "Au", "Au", "Au", "Au", "Au", "Au", "Au", "Au", "Au", "Au", "Au", "Au", "Au", "Au", "Au", "Au", "Au", "Au", "Au", "Au", "Au", "Au", "Au", "Au", "Au", "Au", "Au", "Au", "Au", "Au", "Au", "Au", "Au", "Au", "Au", "Au", "Au", "Cr", "Au", "Au", "Au", "Au", "Au", "Au", "Au", "Au", "Au", "Au", "Au", "Au", "Au", "Au", "Au", "Au", "Au", "Au", "Au", "Au", "Au", "Au", "Au", "Au", "Au", "Au", "Au", "Au", "Au", "Au", "Au", "Au", "Au", "Au", "Au", "Au", "Au", "Au", "Au", "Au", "Au", "Au", "Au", "Au", "Au", "Au", "Au", "Au", "Au", "Au", "Au", "Au"], "cell": [[8.748961, -2.91632, 0.0], [2.91632, 8.748961, 0.0], [1.749792, -0.583264, 21.268301]], "positions": [[10.54685, 2.254898, 17.209876], [4.686485, 2.326603, 16.847929], [4.694728, 5.294811, 17.215148], [7.670487, 2.328831, 17.209431], [10.468607, -0.608098, 17.221997], [11.952821, 3.801206, 19.198722], [6.152169, 3.735267, 19.21284], [9.08184, 0.864503, 19.298937], [3.273295, 0.902663, 19.194367], [3.295049, 3.760199, 19.200791], [0.055443, -0.011214, 0.022514], [10.570033, -0.593847, 21.289772], [10.555884, 2.326779, 21.286455], [2.966653, 2.898918, 0.02741], [2.955067, 5.82391, 0.01373], [1.565847, 1.428106, 2.102272], [10.228522, 1.473338, 2.113936], [10.25124, 4.314921, 2.103781], [4.43768, 4.369305, 2.017776], [7.375239, 1.487793, 2.109125], [2.998053, 2.967973, 4.076885], [3.040716, 5.836232, 4.110306], [5.844828, 2.866, 4.16388], [8.862547, -0.07207, 4.108453], [8.719332, 2.916532, 4.492101], [2.66635, 2.010942, 14.712631], [10.827174, 3.257798, 14.716556], [4.327777, 4.340506, 14.715095], [6.670738, 2.67613, 14.716749], [9.047944, 0.873381, 15.081416], [4.658001, 2.347764, 12.630876], [4.128583, 6.424286, 12.73545], [9.32784, -1.105801, 12.738713], [8.731303, 2.888962, 12.707986], [11.028111, 1.19461, 12.72873], [9.612944, -3.186405, 10.643666], [9.026407, 0.889672, 10.630415], [2.595726, 2.073247, 10.644467], [10.793165, 3.2212, 10.645229], [4.364122, 4.401544, 10.642747], [8.721474, 2.949256, 8.640334], [2.360639, 4.095083, 8.549656], [4.668009, 2.404401, 8.53221], [4.049492, 6.388627, 8.561779], [9.266076, -1.122731, 8.56687], [10.728518, 3.288672, 6.565528], [4.409554, 4.341996, 6.241474], [6.749203, 2.636147, 6.635031], [9.0186, 0.977792, 6.58816], [2.532043, 2.01922, 6.560114], [4.714993, -0.660358, 17.20706], [10.515853, 5.240856, 16.850205], [7.615135, -0.541511, 17.217626], [1.837479, -0.58647, 17.211794], [7.552074, 5.226625, 17.21473], [6.125867, 0.880942, 19.198478], [9.06897, -2.095315, 19.221692], [6.167075, 6.694965, 19.294017], [9.100754, 3.819334, 19.194936], [9.127985, 6.676282, 19.200725], [5.88608, 2.905229, 0.026209], [7.650696, 5.236123, 21.29165], [4.726827, -0.592684, 21.281165], [8.791078, 5.815357, 0.031337], [5.872504, -0.010376, 0.025645], [7.387238, 4.337324, 2.115799], [4.386726, -1.448932, 2.122697], [4.427626, 1.404024, 2.109322], [7.351678, -1.457092, 2.011324], [4.458314, 7.307992, 2.102195], [8.821093, 5.886178, 4.081589], [5.976055, 0.004519, 4.100435], [11.666926, 5.814805, 4.071742], [5.92019, 5.73049, 4.112916], [2.944383, -0.012735, 4.444157], [8.499753, 4.919731, 14.706649], [4.99105, 0.346218, 14.714388], [7.23169, -1.49104, 14.718738], [9.581275, -3.152641, 14.723301], [6.13266, 6.70786, 15.077821], [10.494226, 5.261416, 12.635538], [7.035035, 0.591384, 12.726097], [6.420227, 4.724547, 12.725023], [2.896634, -0.023586, 12.715495], [5.193083, -1.719735, 12.725673], [6.691952, 2.64784, 10.637284], [6.115183, 6.72148, 10.627326], [8.431486, 4.993361, 10.635243], [4.959864, 0.3118, 10.632851], [7.273474, -1.425553, 10.647147], [2.91325, 0.035403, 8.651176], [5.281895, -1.722211, 8.539856], [10.47835, 5.319561, 8.570761], [6.957549, 0.59242, 8.519469], [6.359132, 4.683821, 8.526253], [4.917593, 0.409723, 6.539646], [7.311226, -1.435362, 6.222846], [3.807521, 8.439142, 6.60018], [6.133779, 6.795762, 6.582879], [8.359617, 4.935049, 6.556934]]}, "relaxed_by_dft_angstrom": {"symbols": ["Au", "Au", "Au", "Au", "Au", "Au", "Au", "Au", "Au", "Au", "Au", "Au", "Au", "Au", "Au", "Au", "Au", "Au", "Au", "Au", "Au", "Au", "Au", "Au", "Au", "Au", "Au", "Au", "Au", "Au", "Au", "Au", "Au", "Au", "Au", "Au", "Au", "Au", "Au", "Au", "Au", "Au", "Au", "Au", "Au", "Au", "Au", "Cr", "Au", "Au", "Au", "Au", "Au", "Au", "Au", "Au", "Au", "Au", "Au", "Au", "Au", "Au", "Au", "Au", "Au", "Au", "Au", "Au", "Au", "Au", "Au", "Au", "Au", "Au", "Au", "Au", "Au", "Au", "Au", "Au", "Au", "Au", "Au", "Au", "Au", "Au", "Au", "Au", "Au", "Au", "Au", "Au", "Au", "Au", "Au", "Au", "Au", "Au", "Au", "Au"], "cell": [[8.748961, -2.91632, 0.0], [2.91632, 8.748961, 0.0], [1.749792, -0.583264, 21.268301]], "positions": [[10.550322, 2.258874, 17.21147], [4.688681, 2.33047, 16.848012], [4.69775, 5.298478, 17.21494], [7.673049, 2.332531, 17.209396], [10.468457, -0.604913, 17.220969], [11.958702, 3.800387, 19.199772], [6.153722, 3.734535, 19.212146], [9.082169, 0.864498, 19.296973], [3.275342, 0.904477, 19.194907], [3.298156, 3.758966, 19.19807], [0.05503, -0.009457, 0.02306], [10.565526, -0.596302, 21.287407], [10.55811, 2.323654, 21.280153], [2.962868, 2.895409, 0.024724], [2.9553, 5.824811, 0.013034], [1.555875, 1.429022, 2.105051], [10.221033, 1.47106, 2.106513], [10.249306, 4.318487, 2.101776], [4.428118, 4.372889, 2.005188], [7.366083, 1.490461, 2.099507], [2.977529, 2.970487, 4.078263], [3.033526, 5.833247, 4.100791], [5.831573, 2.896222, 4.112048], [8.836657, -0.06557, 4.102288], [8.733133, 2.922675, 4.473002], [2.666968, 2.008709, 14.714337], [10.828468, 3.2578, 14.716443], [4.323072, 4.341645, 14.717901], [6.670064, 2.678078, 14.717939], [9.04887, 0.876901, 15.083946], [4.656406, 2.350973, 12.634384], [4.124804, 6.424323, 12.735462], [9.325948, -1.100344, 12.743623], [8.728912, 2.887912, 12.712966], [11.026196, 1.195568, 12.727449], [9.610404, -3.182067, 10.648566], [9.026823, 0.891601, 10.629771], [2.594217, 2.072846, 10.646847], [10.789428, 3.223772, 10.641801], [4.362543, 4.402631, 10.646679], [8.716353, 2.948703, 8.636871], [2.36948, 4.093052, 8.553011], [4.680883, 2.402396, 8.534237], [4.051751, 6.388491, 8.564482], [9.265803, -1.121963, 8.560248], [10.73201, 3.296247, 6.564549], [4.403307, 4.342298, 6.231612], [6.754856, 2.600195, 6.582501], [9.055757, 0.978739, 6.583288], [2.558701, 2.00915, 6.568065], [4.718618, -0.65664, 17.209998], [10.521368, 5.243815, 16.848123], [7.615653, -0.537708, 17.217153], [1.842909, -0.582013, 17.21271], [7.553448, 5.227899, 17.217058], [6.129124, 0.879678, 19.200005], [9.069746, -2.096254, 19.217348], [6.168612, 6.694736, 19.293585], [9.104968, 3.818649, 19.194541], [9.130292, 6.674257, 19.198534], [5.884073, 2.903981, 0.024201], [7.651582, 5.234986, 21.287588], [4.723062, -0.59705, 21.279852], [8.794896, 5.815645, 0.028674], [5.870935, -0.013225, 0.022762], [7.393379, 4.344197, 2.106238], [4.38651, -1.448098, 2.121044], [4.412554, 1.399671, 2.103533], [7.344575, -1.456398, 2.015743], [4.454904, 7.314922, 2.103249], [8.812941, 5.901284, 4.086215], [5.962744, 0.029361, 4.112141], [11.659648, 5.813501, 4.078217], [5.910647, 5.74194, 4.104762], [2.952743, -0.012945, 4.450167], [8.502894, 4.918083, 14.711328], [4.994723, 0.348937, 14.717576], [7.23267, -1.489975, 14.720266], [9.583228, -3.152974, 14.724542], [6.136179, 6.711942, 15.0822], [10.494525, 5.261617, 12.639396], [7.03188, 0.592525, 12.727627], [6.417317, 4.727245, 12.734056], [2.893559, -0.021858, 12.721613], [5.190176, -1.720548, 12.732693], [6.690373, 2.647851, 10.639914], [6.112761, 6.720509, 10.636632], [8.431434, 4.987192, 10.645094], [4.953514, 0.311391, 10.641383], [7.273019, -1.426887, 10.656872], [2.906939, 0.030636, 8.660397], [5.281705, -1.738293, 8.561282], [10.487609, 5.321732, 8.571743], [6.967263, 0.584916, 8.533108], [6.355483, 4.675149, 8.527866], [4.91613, 0.36327, 6.574344], [7.316406, -1.429648, 6.225296], [3.822176, 8.434354, 6.595023], [6.140145, 6.774243, 6.588036], [8.370232, 4.929167, 6.560167]]}}, {"cell": "Σ5(100) twist boundary with one Cr", "site": "interstitial, with like sites only 2.78 Å apart, 11 neighbours at 2.61–3.04 Å and the next at 4.02, +3.6 µB", "energy_from_the_grain_eV": 0.751, "dft_version": "0.2.0", "k_mesh": [4, 4, 2], "energy_eV": -1319729.1321741294, "stress_GPa": [[0.1056, -0.2645, -0.3581], [-0.2645, -0.057, -0.1043], [-0.3581, -0.1043, -1.0426]], "total_site_moment_bohr_magnetons": 3.79, "start_made_by": "relaxation in the learned potential PET-OMat", "start_angstrom": {"symbols": ["Au", "Au", "Au", "Au", "Au", "Au", "Au", "Au", "Au", "Au", "Au", "Au", "Au", "Au", "Au", "Au", "Au", "Au", "Au", "Au", "Au", "Au", "Au", "Au", "Au", "Au", "Au", "Au", "Au", "Au", "Au", "Au", "Au", "Au", "Au", "Au", "Au", "Au", "Au", "Au", "Au", "Au", "Au", "Au", "Au", "Au", "Au", "Au", "Au", "Au", "Au", "Au", "Au", "Au", "Au", "Au", "Au", "Au", "Au", "Au", "Au", "Au", "Au", "Au", "Au", "Au", "Au", "Au", "Au", "Au", "Au", "Au", "Au", "Au", "Au", "Au", "Au", "Au", "Au", "Au", "Au", "Au", "Au", "Au", "Au", "Au", "Au", "Au", "Au", "Au", "Au", "Au", "Au", "Au", "Au", "Au", "Au", "Au", "Au", "Au", "Cr"], "cell": [[8.748961, -2.91632, 0.0], [2.91632, 8.748961, 0.0], [1.749792, -0.583264, 21.268301]], "positions": [[10.427501, 2.21372, 17.212005], [4.642637, 2.304343, 16.873879], [4.557847, 5.247877, 17.226295], [7.576521, 2.238181, 17.254313], [10.354924, -0.695606, 17.160171], [11.797086, 3.719814, 19.205703], [6.007102, 3.669914, 19.200885], [8.976454, 0.786973, 19.290666], [3.127351, 0.838016, 19.186767], [3.146129, 3.670351, 19.170546], [-0.151904, -0.112118, -0.028174], [10.381746, -0.685478, 21.269856], [10.367805, 2.242248, 21.283418], [2.785053, 2.824405, 0.004677], [2.755949, 5.716958, -0.013359], [1.303135, 1.303292, 2.010602], [10.024767, 1.364815, 2.068751], [9.982413, 4.221686, 2.081493], [4.220436, 4.244848, 2.048754], [7.149421, 1.409298, 2.10304], [2.664306, 2.7839, 4.03927], [2.780527, 5.666387, 4.107714], [5.550507, 2.797236, 4.243725], [8.527473, -0.12585, 4.015177], [8.637458, 2.823096, 4.386828], [2.771911, 2.027485, 14.726268], [10.970585, 3.292434, 14.789748], [4.418754, 4.349673, 14.702937], [6.75382, 2.75396, 14.759438], [9.098409, 0.888008, 15.083339], [4.804323, 2.32509, 12.693699], [4.236262, 6.495215, 12.753244], [9.500718, -1.139633, 12.691255], [8.884529, 2.936654, 12.822647], [11.153209, 1.207763, 12.762222], [9.781049, -3.180836, 10.537547], [9.115346, 0.904703, 10.79205], [2.852851, 1.929488, 10.700073], [10.920511, 3.356792, 10.746135], [4.625053, 4.478977, 10.823806], [8.898193, 2.91215, 8.767471], [2.527059, 4.163291, 9.009579], [4.917286, 2.458574, 8.786878], [4.271503, 6.370099, 8.629389], [9.577307, -0.96504, 8.691679], [10.905438, 2.847513, 6.753653], [4.924344, 4.681165, 6.405428], [6.908922, 2.72851, 6.639343], [8.995252, 0.871415, 6.549186], [3.074323, 2.741174, 6.737906], [4.596094, -0.712157, 17.222199], [10.481369, 5.227357, 16.895212], [7.483384, -0.578599, 17.246793], [1.739623, -0.677279, 17.254558], [7.421995, 5.135908, 17.185541], [5.978877, 0.814519, 19.209939], [8.930731, -2.155404, 19.194756], [6.042429, 6.605581, 19.290638], [8.949312, 3.750024, 19.20058], [8.97969, 6.588863, 19.183223], [5.714159, 2.815447, 0.014444], [7.455924, 5.116765, 21.273693], [4.557521, -0.672601, 21.245412], [8.601392, 5.724389, 0.004215], [5.709488, -0.087076, -0.016595], [7.121591, 4.221099, 2.145732], [4.20865, -1.560083, 1.998243], [4.235165, 1.364011, 2.051618], [7.133302, -1.577214, 1.988146], [4.192305, 7.181332, 1.974262], [8.546463, 5.748092, 4.082557], [5.668738, -0.110777, 4.011895], [11.416079, 5.591526, 4.030652], [5.64014, 5.792645, 3.994597], [2.824888, -0.077067, 4.18008], [8.613977, 4.986794, 14.769844], [5.14461, 0.348862, 14.799276], [7.394752, -1.486049, 14.731695], [9.707459, -3.105846, 14.733436], [6.151902, 6.725005, 15.092244], [10.62477, 5.320431, 12.680893], [7.197888, 0.607374, 12.840971], [6.57563, 4.838522, 12.832386], [3.068813, -0.0403, 12.761139], [5.377137, -1.661798, 12.726134], [6.885641, 2.695125, 10.795512], [6.306774, 6.864584, 10.587562], [8.593022, 5.031339, 10.698429], [5.190065, 0.296346, 10.653446], [7.471171, -1.499325, 10.583849], [2.782445, -0.049081, 8.085958], [5.491733, -1.738039, 8.578299], [11.138794, 5.459506, 7.982253], [7.122551, 0.570609, 8.603893], [6.661906, 4.779849, 8.653886], [5.005928, 0.712208, 6.542686], [6.988668, -1.351931, 6.179445], [3.935762, 9.883398, 5.992713], [6.877623, 6.844002, 6.243832], [8.817236, 4.763607, 6.631373], [4.21547, 7.264627, 5.976622]]}, "relaxed_by_dft_angstrom": {"symbols": ["Au", "Au", "Au", "Au", "Au", "Au", "Au", "Au", "Au", "Au", "Au", "Au", "Au", "Au", "Au", "Au", "Au", "Au", "Au", "Au", "Au", "Au", "Au", "Au", "Au", "Au", "Au", "Au", "Au", "Au", "Au", "Au", "Au", "Au", "Au", "Au", "Au", "Au", "Au", "Au", "Au", "Au", "Au", "Au", "Au", "Au", "Au", "Au", "Au", "Au", "Au", "Au", "Au", "Au", "Au", "Au", "Au", "Au", "Au", "Au", "Au", "Au", "Au", "Au", "Au", "Au", "Au", "Au", "Au", "Au", "Au", "Au", "Au", "Au", "Au", "Au", "Au", "Au", "Au", "Au", "Au", "Au", "Au", "Au", "Au", "Au", "Au", "Au", "Au", "Au", "Au", "Au", "Au", "Au", "Au", "Au", "Au", "Au", "Au", "Au", "Cr"], "cell": [[8.748961, -2.91632, 0.0], [2.91632, 8.748961, 0.0], [1.749792, -0.583264, 21.268301]], "positions": [[10.417684, 2.208817, 17.203922], [4.636907, 2.304176, 16.877927], [4.550282, 5.243105, 17.22111], [7.569416, 2.235619, 17.242771], [10.33419, -0.703402, 17.159294], [11.794457, 3.712671, 19.203274], [5.998016, 3.66769, 19.187943], [8.958048, 0.782646, 19.276999], [3.115676, 0.8411, 19.190384], [3.13312, 3.671003, 19.165462], [-0.148209, -0.104763, -0.023885], [10.37363, -0.681664, 21.261499], [10.365428, 2.237706, 21.265957], [2.786357, 2.832539, 0.000324], [2.758885, 5.719291, -0.009994], [1.321935, 1.326907, 2.007903], [10.024777, 1.372311, 2.061211], [10.000588, 4.2258, 2.069349], [4.234825, 4.25382, 2.033412], [7.155535, 1.412918, 2.090126], [2.702905, 2.813017, 4.029563], [2.789525, 5.685193, 4.091268], [5.580413, 2.803883, 4.226682], [8.553202, -0.12524, 4.02008], [8.639347, 2.815511, 4.372549], [2.777635, 2.033081, 14.734421], [10.982305, 3.2944, 14.787161], [4.43098, 4.349838, 14.696081], [6.759387, 2.755603, 14.746661], [9.09146, 0.891495, 15.073584], [4.806445, 2.318975, 12.693704], [4.243027, 6.489925, 12.757525], [9.492559, -1.128167, 12.711276], [8.885577, 2.935258, 12.822001], [11.149891, 1.206375, 12.769773], [9.783322, -3.177558, 10.565077], [9.121697, 0.902902, 10.783645], [2.833327, 1.955224, 10.715347], [10.920587, 3.338675, 10.745172], [4.594414, 4.457944, 10.817451], [8.892091, 2.922077, 8.768799], [2.511982, 4.154503, 8.970303], [4.908009, 2.447838, 8.78334], [4.24477, 6.373696, 8.641556], [9.576766, -0.98744, 8.690924], [10.871138, 2.859421, 6.731932], [4.941177, 4.678733, 6.42112], [6.921487, 2.710794, 6.640038], [8.995743, 0.864396, 6.55973], [3.087498, 2.725982, 6.713354], [4.581383, -0.712753, 17.229435], [10.473198, 5.218921, 16.902438], [7.460914, -0.585592, 17.245208], [1.736031, -0.684832, 17.259082], [7.417295, 5.133228, 17.175743], [5.968021, 0.81616, 19.207866], [8.915521, -2.165114, 19.192158], [6.030227, 6.599117, 19.294354], [8.946513, 3.74847, 19.189714], [8.964968, 6.584549, 19.187481], [5.71558, 2.82557, -0.00283], [7.458336, 5.122564, 21.271146], [4.551579, -0.667889, 21.244486], [8.606508, 5.722511, 0.002095], [5.704434, -0.084431, -0.02318], [7.146941, 4.226219, 2.127978], [4.213984, -1.551257, 1.998788], [4.249119, 1.36556, 2.04126], [7.139612, -1.562877, 1.981532], [4.206061, 7.199032, 1.989175], [8.564775, 5.757988, 4.074199], [5.699567, -0.097942, 4.016357], [11.413137, 5.627811, 4.021897], [5.656708, 5.766416, 3.991575], [2.835415, -0.065749, 4.154691], [8.622242, 4.986105, 14.761073], [5.144248, 0.345234, 14.803053], [7.39247, -1.487945, 14.730057], [9.708188, -3.096367, 14.745731], [6.159876, 6.723102, 15.087822], [10.639092, 5.316199, 12.678608], [7.182931, 0.604123, 12.824388], [6.578308, 4.830832, 12.807845], [3.064447, -0.038668, 12.777101], [5.373659, -1.669413, 12.732951], [6.883488, 2.687697, 10.78867], [6.293909, 6.835953, 10.608436], [8.611932, 5.026003, 10.692907], [5.145607, 0.289798, 10.649628], [7.459112, -1.485128, 10.602846], [2.860637, -0.064483, 8.191999], [5.48091, -1.741069, 8.58347], [11.059973, 5.458866, 8.093746], [7.112722, 0.568175, 8.620557], [6.644213, 4.773214, 8.667873], [5.007687, 0.714471, 6.541118], [7.008274, -1.36844, 6.191926], [3.96319, 9.870178, 6.014403], [6.91601, 6.86718, 6.217537], [8.796448, 4.753015, 6.621977], [4.215025, 7.273115, 6.00462]]}}], "run_times": ["r²SCAN equation of state in the DFT code (1 atoms): 14 s on 16 vCPUs (Intel Xeon).", "vibrations with the learned potential PET-OMat (108 atoms): 68 s on 16 vCPUs (Intel Xeon).", "search for sites, and vibrations, with the learned potential PET-OMat, 4 runs (96 to 108 atoms): 100 to 428 s each on 16 vCPUs (AMD EPYC).", "r²SCAN relaxation, 3 runs (96 to 108 atoms): 155 to 301 s each on 16 vCPUs (AMD EPYC, Intel Xeon).", "r²SCAN relaxation, 12 runs (96 to 108 atoms): 173 to 2,834 s each on 60 vCPUs (AMD EPYC).", "search for the boundary's structure with the learned potential PET-OMat, 3 runs (96 to 100 atoms): 54 to 71 s each on 16 vCPUs (AMD EPYC, Intel Xeon)."]}